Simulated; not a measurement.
{"material": "Rh in Ir at 800 K", "family": "solutes at the grain boundaries of liners, plugs and other chip metals", "design": {"metal": "Ir", "solute": "Rh", "kelvin": 800}, "subject": "A solute's segregation to high-angle grain boundaries of a metal", "method": "The DFT code: r²SCAN with PAW at 420 eV and Gaussian smearing of 0.2 eV, extrapolated to none, with spin where the host is Co, and a starting spin on solutes that may keep one. One solute lies in a crystal of 96 to 128 atoms, or at one of three high-angle boundaries in a periodic bicrystal of 80 to 112. The learned potential PET-OMat (or PET-MAD, for Ti, and for O and F in Co, Mo and W) picks up to four sites at each, and DFT relaxes them. The boundaries' widths, the harmonic vibrations and the thermal expansion come from such a potential. White and Coghlan's isotherm combines the sites. Each energy is corrected, from DFT's stress, for the strain that the cell would release if the grain could swell or the boundary widen. The boundary's stiffness is the potential's.", "check_against_measurements": {"summary": "No usable free energy of one solute was found measured in any of these metals, so the checks are on others. On fourteen pairs in Cu, Ni, Al, Pt and Nb, the change between two solutes was 0.28 eV off, against 0.46 for predicting no change, and on ten in Fe it was 0.55 against 0.35, mostly since P and S were 1.1 and 0.7 eV too strong, with nearly every large change in the right direction. The measured values were about 0.6 of ours, so the error grows with the strength. Four pairs in hcp metals were checked, which is too few for a verdict. Ca and Y in Mg (−0.37 and −0.25 eV) were near the −0.32 and −0.27 that we derived from single boundaries' profiles (Mouhib 2024, whose own value from the peak is about −0.16, and Robson 2016). Co and Cr in Zr were too strong by 1.2 and 0.5 eV, against tracer diffusion's −0.07 and 0 (Corvalán Moya 2007), and the cause is unchecked. In an as-grown Ru film, which needn't be at equilibrium, one impurity that segregates in our calculation wasn't enriched at the boundaries (Wang and co-workers). Nothing checks the deepest site or the added volume, and the clean boundaries' energies, which the reports print, failed a check against hot metals, by threefold in W and Mo.", "properties": {"free energy of segregation to the boundaries": {"bar": "unchecked", "least_change_taken_as_resolved": "0.7 eV"}}, "failed": {"a clean boundary's energy": "an error in a change of 0.60 in the logarithm, against a bar of 0.30 and 0.50 for predicting no change"}}, "limits": "Three ordered boundaries stand for a polycrystal's. The sites fill independently, so solutes neither attract nor repel one another, beyond their own images 5 to 10 Å away. Whether the solute would dissolve or precipitate isn't tested. A site is set aside if the boundary rebuilds around it and stays so without the solute. In the small cell one grain can slide about 1 Å towards a solute. Such sites are kept, and their number is rough. A solute with no preference comes out near −0.05 eV, since the sites that are counted can make several monolayers. The boundaries in Ti, hcp Co and Au include twins or other boundaries of low energy, since some that are more general rebuild in the potential. r²SCAN in the DFT code gives hcp Co a fault of −75 mJ/m², against a measured 27 (Korner 1983), and magnetises Pd, which is held nonmagnetic here. The causes are unchecked. A solute with spin starts from one state in each cell, and no lower one is sought. In test cells of non-magnetic metals, of which only Cu's had a grain boundary, other starts lowered none by more than 0.13 eV, except Co in Au (0.7 eV). At the twist boundaries of Ti and hcp Co, the k-mesh lacks some of the cell's symmetry along its long axis, which the DFT code may warn of. The effect wasn't measured.", "values": [{"property": "volume that one dissolved atom adds", "value": -0.523, "unit": "Å³"}, {"property": "free energy of segregation to the boundaries", "value": -0.091, "unit": "eV"}, {"property": "segregation energy at the deepest site that was calculated", "value": -0.118, "unit": "eV"}], "free_energy_of_segregation_eV_by_kelvin": {"400": -0.073, "500": -0.076, "600": -0.081, "700": -0.086, "800": -0.091, "900": -0.097}, "report": "Ir is fcc here, with a = 3.844 Å and a bulk modulus of 377 GPa.\nIn the grain, Rh (in place of one Ir, 12 neighbours at 2.72 Å and the next at 3.84) changes the volume by -0.52 Å³, or -4% of one Ir atom's. The learned potential PET-OMat relaxed that cell, and r²SCAN's forces on it were too small to ask for a further step.\nThe energy to move one Rh from the grain to each site, without vibrations, so that a negative one attracts it. The learned potential PET-OMat picked and first relaxed these sites, and r²SCAN in the DFT code relaxed them further wherever its forces asked for that. A site's number names a place in that clean boundary, and is the same for every solute in this metal. Its count can take in other sites that are nearly alike.\n  Σ5(210) tilt, clean 1.67 J/m² at 0 K:\n    -0.12 eV, counted as 6.1 sites/nm² (in place of one Ir, 0.0 Å from site 3, 12 neighbours at 2.81–2.94 Å and the next at 3.84)\n    -0.04 eV, counted as 12.1 sites/nm² (in place of one Ir, 0.0 Å from site 8, with like sites only 2.69 Å apart, 12 neighbours at 2.62–2.76 Å and the next at 3.78)\n    -0.01 eV, counted as 12.1 sites/nm² (in place of one Ir, 0.0 Å from site 7, 12 neighbours at 2.60–2.90 Å and the next at 3.80)\n  Σ9(221) tilt, clean 1.33 J/m² at 0 K:\n    -0.06 eV, counted as 9.0 sites/nm² (in place of one Ir, 0.0 Å from site 2, with like sites only 2.72 Å apart, 10 neighbours at 2.55–2.76 Å and the next at 3.34)\n    -0.03 eV, counted as 18.0 sites/nm² (in place of one Ir, 0.0 Å from site 5, with like sites only 2.72 Å apart, 12 neighbours at 2.66–2.73 Å and the next at 3.80)\n    +0.01 eV, counted as 9.0 sites/nm² (in place of one Ir, 0.0 Å from site 4, with like sites only 2.72 Å apart, 11 neighbours at 2.69–2.73 Å and the next at 3.79)\n  Σ5(100) twist, clean 1.35 J/m² at 0 K:\n    -0.11 eV, counted as 5.4 sites/nm² (in place of one Ir, 0.0 Å from site 2, 12 neighbours at 2.76–2.87 Å and the next at 3.85)\n    +0.01 eV, counted as 2.7 sites/nm² (in place of one Ir, 0.0 Å from site 4, 12 neighbours at 2.71–2.72 Å and the next at 3.83)\n    +0.05 eV, counted as 21.7 sites/nm² (in place of one Ir, 0.0 Å from site 3, with like sites only 2.70 Å apart, 12 neighbours at 2.65–2.88 Å and the next at 3.82)\nTo the three boundaries together, at 800 K and a quarter of a monolayer, the free energy of segregation is -0.09 eV. It would be -0.09 without the vibrations and thermal expansion, which are the learned potential's, on the structures that it relaxed.", "cells": [{"cell": "clean grain", "k_mesh": [6, 6, 6], "energy_eV": -1290461.7079003535, "stress_GPa": [[-0.1337, -0.0, -0.0], [-0.0, -0.1337, 0.0], [-0.0, 0.0, -0.1337]], "total_site_moment_bohr_magnetons": 0.0, "start_made_by": "the ideal lattice", "start_angstrom": {"symbols": ["Ir", "Ir", "Ir", "Ir", "Ir", "Ir", "Ir", "Ir", "Ir", "Ir", "Ir", "Ir", "Ir", "Ir", "Ir", "Ir", "Ir", "Ir", "Ir", "Ir", "Ir", "Ir", "Ir", "Ir", "Ir", "Ir", "Ir", "Ir", "Ir", "Ir", "Ir", "Ir", "Ir", "Ir", "Ir", "Ir", "Ir", "Ir", "Ir", "Ir", "Ir", "Ir", "Ir", "Ir", "Ir", "Ir", "Ir", "Ir", "Ir", "Ir", "Ir", "Ir", "Ir", "Ir", "Ir", "Ir", "Ir", "Ir", "Ir", "Ir", "Ir", "Ir", "Ir", "Ir", "Ir", "Ir", "Ir", "Ir", "Ir", "Ir", "Ir", "Ir", "Ir", "Ir", "Ir", "Ir", "Ir", "Ir", "Ir", "Ir", "Ir", "Ir", "Ir", "Ir", "Ir", "Ir", "Ir", "Ir", "Ir", "Ir", "Ir", "Ir", "Ir", "Ir", "Ir", "Ir", "Ir", "Ir", "Ir", "Ir", "Ir", "Ir", "Ir", "Ir", "Ir", "Ir", "Ir", "Ir"], "cell": [[11.5329, 0.0, 0.0], [0.0, 11.5329, 0.0], [0.0, 0.0, 11.5329]], "positions": [[0.0, 0.0, 0.0], [0.0, 1.92215, 1.92215], [1.92215, 0.0, 1.92215], [1.92215, 1.92215, 0.0], [0.0, 0.0, 3.8443], [0.0, 1.92215, 5.76645], [1.92215, 0.0, 5.76645], [1.92215, 1.92215, 3.8443], [0.0, 0.0, 7.6886], [0.0, 1.92215, 9.61075], [1.92215, 0.0, 9.61075], [1.92215, 1.92215, 7.6886], [0.0, 3.8443, 0.0], [0.0, 5.76645, 1.92215], [1.92215, 3.8443, 1.92215], [1.92215, 5.76645, 0.0], [0.0, 3.8443, 3.8443], [0.0, 5.76645, 5.76645], [1.92215, 3.8443, 5.76645], [1.92215, 5.76645, 3.8443], [0.0, 3.8443, 7.6886], [0.0, 5.76645, 9.61075], [1.92215, 3.8443, 9.61075], [1.92215, 5.76645, 7.6886], [0.0, 7.6886, 0.0], [0.0, 9.61075, 1.92215], [1.92215, 7.6886, 1.92215], [1.92215, 9.61075, 0.0], [0.0, 7.6886, 3.8443], [0.0, 9.61075, 5.76645], [1.92215, 7.6886, 5.76645], [1.92215, 9.61075, 3.8443], [0.0, 7.6886, 7.6886], [0.0, 9.61075, 9.61075], [1.92215, 7.6886, 9.61075], [1.92215, 9.61075, 7.6886], [3.8443, 0.0, 0.0], [3.8443, 1.92215, 1.92215], [5.76645, 0.0, 1.92215], [5.76645, 1.92215, 0.0], [3.8443, 0.0, 3.8443], [3.8443, 1.92215, 5.76645], [5.76645, 0.0, 5.76645], [5.76645, 1.92215, 3.8443], [3.8443, 0.0, 7.6886], [3.8443, 1.92215, 9.61075], [5.76645, 0.0, 9.61075], [5.76645, 1.92215, 7.6886], [3.8443, 3.8443, 0.0], [3.8443, 5.76645, 1.92215], [5.76645, 3.8443, 1.92215], [5.76645, 5.76645, 0.0], [3.8443, 3.8443, 3.8443], [3.8443, 5.76645, 5.76645], [5.76645, 3.8443, 5.76645], [5.76645, 5.76645, 3.8443], [3.8443, 3.8443, 7.6886], [3.8443, 5.76645, 9.61075], [5.76645, 3.8443, 9.61075], [5.76645, 5.76645, 7.6886], [3.8443, 7.6886, 0.0], [3.8443, 9.61075, 1.92215], [5.76645, 7.6886, 1.92215], [5.76645, 9.61075, 0.0], [3.8443, 7.6886, 3.8443], [3.8443, 9.61075, 5.76645], [5.76645, 7.6886, 5.76645], [5.76645, 9.61075, 3.8443], [3.8443, 7.6886, 7.6886], [3.8443, 9.61075, 9.61075], [5.76645, 7.6886, 9.61075], [5.76645, 9.61075, 7.6886], [7.6886, 0.0, 0.0], [7.6886, 1.92215, 1.92215], [9.61075, 0.0, 1.92215], [9.61075, 1.92215, 0.0], [7.6886, 0.0, 3.8443], [7.6886, 1.92215, 5.76645], [9.61075, 0.0, 5.76645], [9.61075, 1.92215, 3.8443], [7.6886, 0.0, 7.6886], [7.6886, 1.92215, 9.61075], [9.61075, 0.0, 9.61075], [9.61075, 1.92215, 7.6886], [7.6886, 3.8443, 0.0], [7.6886, 5.76645, 1.92215], [9.61075, 3.8443, 1.92215], [9.61075, 5.76645, 0.0], [7.6886, 3.8443, 3.8443], [7.6886, 5.76645, 5.76645], [9.61075, 3.8443, 5.76645], [9.61075, 5.76645, 3.8443], [7.6886, 3.8443, 7.6886], [7.6886, 5.76645, 9.61075], [9.61075, 3.8443, 9.61075], [9.61075, 5.76645, 7.6886], [7.6886, 7.6886, 0.0], [7.6886, 9.61075, 1.92215], [9.61075, 7.6886, 1.92215], [9.61075, 9.61075, 0.0], [7.6886, 7.6886, 3.8443], [7.6886, 9.61075, 5.76645], [9.61075, 7.6886, 5.76645], [9.61075, 9.61075, 3.8443], [7.6886, 7.6886, 7.6886], [7.6886, 9.61075, 9.61075], [9.61075, 7.6886, 9.61075], [9.61075, 9.61075, 7.6886]]}, "relaxed_by_dft_angstrom": {"symbols": ["Ir", "Ir", "Ir", "Ir", "Ir", "Ir", "Ir", "Ir", "Ir", "Ir", "Ir", "Ir", "Ir", "Ir", "Ir", "Ir", "Ir", "Ir", "Ir", "Ir", "Ir", "Ir", "Ir", "Ir", "Ir", "Ir", "Ir", "Ir", "Ir", "Ir", "Ir", "Ir", "Ir", "Ir", "Ir", "Ir", "Ir", "Ir", "Ir", "Ir", "Ir", "Ir", "Ir", "Ir", "Ir", "Ir", "Ir", "Ir", "Ir", "Ir", "Ir", "Ir", "Ir", "Ir", "Ir", "Ir", "Ir", "Ir", "Ir", "Ir", "Ir", "Ir", "Ir", "Ir", "Ir", "Ir", "Ir", "Ir", "Ir", "Ir", "Ir", "Ir", "Ir", "Ir", "Ir", "Ir", "Ir", "Ir", "Ir", "Ir", "Ir", "Ir", "Ir", "Ir", "Ir", "Ir", "Ir", "Ir", "Ir", "Ir", "Ir", "Ir", "Ir", "Ir", "Ir", "Ir", "Ir", "Ir", "Ir", "Ir", "Ir", "Ir", "Ir", "Ir", "Ir", "Ir", "Ir", "Ir"], "cell": [[11.5329, 0.0, 0.0], [0.0, 11.5329, 0.0], [0.0, 0.0, 11.5329]], "positions": [[-0.0, -0.0, -0.0], [-0.0, 1.92215, 1.92215], [1.92215, -0.0, 1.92215], [1.92215, 1.92215, -0.0], [-0.0, -0.0, 3.8443], [-0.0, 1.92215, 5.76645], [1.92215, -0.0, 5.76645], [1.92215, 1.92215, 3.8443], [-0.0, -0.0, 7.6886], [-0.0, 1.92215, 9.61075], [1.92215, -0.0, 9.61075], [1.92215, 1.92215, 7.6886], [-0.0, 3.8443, -0.0], [-0.0, 5.76645, 1.92215], [1.92215, 3.8443, 1.92215], [1.92215, 5.76645, -0.0], [-0.0, 3.8443, 3.8443], [-0.0, 5.76645, 5.76645], [1.92215, 3.8443, 5.76645], [1.92215, 5.76645, 3.8443], [-0.0, 3.8443, 7.6886], [-0.0, 5.76645, 9.61075], [1.92215, 3.8443, 9.61075], [1.92215, 5.76645, 7.6886], [-0.0, 7.6886, -0.0], [-0.0, 9.61075, 1.92215], [1.92215, 7.6886, 1.92215], [1.92215, 9.61075, -0.0], [-0.0, 7.6886, 3.8443], [-0.0, 9.61075, 5.76645], [1.92215, 7.6886, 5.76645], [1.92215, 9.61075, 3.8443], [-0.0, 7.6886, 7.6886], [-0.0, 9.61075, 9.61075], [1.92215, 7.6886, 9.61075], [1.92215, 9.61075, 7.6886], [3.8443, -0.0, -0.0], [3.8443, 1.92215, 1.92215], [5.76645, -0.0, 1.92215], [5.76645, 1.92215, -0.0], [3.8443, -0.0, 3.8443], [3.8443, 1.92215, 5.76645], [5.76645, -0.0, 5.76645], [5.76645, 1.92215, 3.8443], [3.8443, -0.0, 7.6886], [3.8443, 1.92215, 9.61075], [5.76645, -0.0, 9.61075], [5.76645, 1.92215, 7.6886], [3.8443, 3.8443, -0.0], [3.8443, 5.76645, 1.92215], [5.76645, 3.8443, 1.92215], [5.76645, 5.76645, -0.0], [3.8443, 3.8443, 3.8443], [3.8443, 5.76645, 5.76645], [5.76645, 3.8443, 5.76645], [5.76645, 5.76645, 3.8443], [3.8443, 3.8443, 7.6886], [3.8443, 5.76645, 9.61075], [5.76645, 3.8443, 9.61075], [5.76645, 5.76645, 7.6886], [3.8443, 7.6886, -0.0], [3.8443, 9.61075, 1.92215], [5.76645, 7.6886, 1.92215], [5.76645, 9.61075, -0.0], [3.8443, 7.6886, 3.8443], [3.8443, 9.61075, 5.76645], [5.76645, 7.6886, 5.76645], [5.76645, 9.61075, 3.8443], [3.8443, 7.6886, 7.6886], [3.8443, 9.61075, 9.61075], [5.76645, 7.6886, 9.61075], [5.76645, 9.61075, 7.6886], [7.6886, -0.0, -0.0], [7.6886, 1.92215, 1.92215], [9.61075, -0.0, 1.92215], [9.61075, 1.92215, -0.0], [7.6886, -0.0, 3.8443], [7.6886, 1.92215, 5.76645], [9.61075, -0.0, 5.76645], [9.61075, 1.92215, 3.8443], [7.6886, -0.0, 7.6886], [7.6886, 1.92215, 9.61075], [9.61075, -0.0, 9.61075], [9.61075, 1.92215, 7.6886], [7.6886, 3.8443, -0.0], [7.6886, 5.76645, 1.92215], [9.61075, 3.8443, 1.92215], [9.61075, 5.76645, -0.0], [7.6886, 3.8443, 3.8443], [7.6886, 5.76645, 5.76645], [9.61075, 3.8443, 5.76645], [9.61075, 5.76645, 3.8443], [7.6886, 3.8443, 7.6886], [7.6886, 5.76645, 9.61075], [9.61075, 3.8443, 9.61075], [9.61075, 5.76645, 7.6886], [7.6886, 7.6886, -0.0], [7.6886, 9.61075, 1.92215], [9.61075, 7.6886, 1.92215], [9.61075, 9.61075, -0.0], [7.6886, 7.6886, 3.8443], [7.6886, 9.61075, 5.76645], [9.61075, 7.6886, 5.76645], [9.61075, 9.61075, 3.8443], [7.6886, 7.6886, 7.6886], [7.6886, 9.61075, 9.61075], [9.61075, 7.6886, 9.61075], [9.61075, 9.61075, 7.6886]]}}, {"cell": "grain with one Rh", "site": "in place of one Ir, 12 neighbours at 2.72 Å and the next at 3.84", "energy_from_the_grain_eV": 0.0, "k_mesh": [6, 6, 6], "energy_eV": -1284928.353185937, "stress_GPa": [[-0.005, -0.0, -0.0], [-0.0, -0.005, -0.0], [-0.0, -0.0, -0.005]], "total_site_moment_bohr_magnetons": 0.0, "start_made_by": "relaxation in the learned potential PET-OMat", "start_angstrom": {"symbols": ["Rh", "Ir", "Ir", "Ir", "Ir", "Ir", "Ir", "Ir", "Ir", "Ir", "Ir", "Ir", "Ir", "Ir", "Ir", "Ir", "Ir", "Ir", "Ir", "Ir", "Ir", "Ir", "Ir", "Ir", "Ir", "Ir", "Ir", "Ir", "Ir", "Ir", "Ir", "Ir", "Ir", "Ir", "Ir", "Ir", "Ir", "Ir", "Ir", "Ir", "Ir", "Ir", "Ir", "Ir", "Ir", "Ir", "Ir", "Ir", "Ir", "Ir", "Ir", "Ir", "Ir", "Ir", "Ir", "Ir", "Ir", "Ir", "Ir", "Ir", "Ir", "Ir", "Ir", "Ir", "Ir", "Ir", "Ir", "Ir", "Ir", "Ir", "Ir", "Ir", "Ir", "Ir", "Ir", "Ir", "Ir", "Ir", "Ir", "Ir", "Ir", "Ir", "Ir", "Ir", "Ir", "Ir", "Ir", "Ir", "Ir", "Ir", "Ir", "Ir", "Ir", "Ir", "Ir", "Ir", "Ir", "Ir", "Ir", "Ir", "Ir", "Ir", "Ir", "Ir", "Ir", "Ir", "Ir", "Ir"], "cell": [[11.5329, 0.0, 0.0], [0.0, 11.5329, 0.0], [0.0, 0.0, 11.5329]], "positions": [[0.001142, 0.002503, 0.005775], [0.001142, 1.925537, 1.928809], [1.924175, 0.002503, 1.928809], [1.924175, 1.925537, 0.005775], [0.001142, 0.002503, 3.843866], [0.001142, 1.924334, 5.772225], [1.922972, 0.002503, 5.772225], [1.923259, 1.924621, 3.850163], [0.001142, 0.002503, 7.700584], [0.001142, 1.925537, 9.615641], [1.924175, 0.002503, 9.615641], [1.923259, 1.924621, 7.694287], [0.001142, 3.840594, 0.005775], [0.001142, 5.768953, 1.927605], [1.923259, 3.846891, 1.927893], [1.922972, 5.768953, 0.005775], [0.001142, 3.844399, 3.847671], [0.001142, 5.768953, 5.772225], [1.923171, 3.847228, 5.772225], [1.923171, 5.768953, 3.8505], [0.001142, 3.844399, 7.696779], [0.001142, 5.768953, 9.616845], [1.923259, 3.846891, 9.616557], [1.923171, 5.768953, 7.693951], [0.001142, 7.697312, 0.005775], [0.001142, 9.61237, 1.928809], [1.923259, 7.691015, 1.927893], [1.924175, 9.61237, 0.005775], [0.001142, 7.693508, 3.847671], [0.001142, 9.613573, 5.772225], [1.923171, 7.690679, 5.772225], [1.923259, 9.613286, 3.850163], [0.001142, 7.693508, 7.696779], [0.001142, 9.61237, 9.615641], [1.923259, 7.691015, 9.616557], [1.923259, 9.613286, 7.694287], [3.839233, 0.002503, 0.005775], [3.84553, 1.924621, 1.927893], [5.767592, 0.002503, 1.927605], [5.767592, 1.924334, 0.005775], [3.843037, 0.002503, 3.847671], [3.845866, 1.924533, 5.772225], [5.767592, 0.002503, 5.772225], [5.767592, 1.924533, 3.8505], [3.843037, 0.002503, 7.696779], [3.84553, 1.924621, 9.616557], [5.767592, 0.002503, 9.616845], [5.767592, 1.924533, 7.693951], [3.843037, 3.844399, 0.005775], [3.845866, 5.768953, 1.927804], [5.767592, 3.847228, 1.927804], [5.767592, 5.768953, 0.005775], [3.845384, 3.846746, 3.850018], [3.845594, 5.768953, 5.772225], [5.767592, 3.846955, 5.772225], [5.767592, 5.768953, 3.850227], [3.845384, 3.846746, 7.694432], [3.845866, 5.768953, 9.616646], [5.767592, 3.847228, 9.616646], [5.767592, 5.768953, 7.694223], [3.843037, 7.693508, 0.005775], [3.84553, 9.613286, 1.927893], [5.767592, 7.690679, 1.927804], [5.767592, 9.613573, 0.005775], [3.845384, 7.69116, 3.850018], [3.845866, 9.613374, 5.772225], [5.767592, 7.690951, 5.772225], [5.767592, 9.613374, 3.8505], [3.845384, 7.69116, 7.694432], [3.84553, 9.613286, 9.616557], [5.767592, 7.690679, 9.616646], [5.767592, 9.613374, 7.693951], [7.695951, 0.002503, 0.005775], [7.689654, 1.924621, 1.927893], [9.611008, 0.002503, 1.928809], [9.611008, 1.925537, 0.005775], [7.692146, 0.002503, 3.847671], [7.689317, 1.924533, 5.772225], [9.612211, 0.002503, 5.772225], [9.611924, 1.924621, 3.850163], [7.692146, 0.002503, 7.696779], [7.689654, 1.924621, 9.616557], [9.611008, 0.002503, 9.615641], [9.611924, 1.924621, 7.694287], [7.692146, 3.844399, 0.005775], [7.689317, 5.768953, 1.927804], [9.611924, 3.846891, 1.927893], [9.612211, 5.768953, 0.005775], [7.689799, 3.846746, 3.850018], [7.68959, 5.768953, 5.772225], [9.612012, 3.847228, 5.772225], [9.612012, 5.768953, 3.8505], [7.689799, 3.846746, 7.694432], [7.689317, 5.768953, 9.616646], [9.611924, 3.846891, 9.616557], [9.612012, 5.768953, 7.693951], [7.692146, 7.693508, 0.005775], [7.689654, 9.613286, 1.927893], [9.611924, 7.691015, 1.927893], [9.611008, 9.61237, 0.005775], [7.689799, 7.69116, 3.850018], [7.689317, 9.613374, 5.772225], [9.612012, 7.690679, 5.772225], [9.611924, 9.613286, 3.850163], [7.689799, 7.69116, 7.694432], [7.689654, 9.613286, 9.616557], [9.611924, 7.691015, 9.616557], [9.611924, 9.613286, 7.694287]]}, "relaxed_by_dft_angstrom": {"symbols": ["Rh", "Ir", "Ir", "Ir", "Ir", "Ir", "Ir", "Ir", "Ir", "Ir", "Ir", "Ir", "Ir", "Ir", "Ir", "Ir", "Ir", "Ir", "Ir", "Ir", "Ir", "Ir", "Ir", "Ir", "Ir", "Ir", "Ir", "Ir", "Ir", "Ir", "Ir", "Ir", "Ir", "Ir", "Ir", "Ir", "Ir", "Ir", "Ir", "Ir", "Ir", "Ir", "Ir", "Ir", "Ir", "Ir", "Ir", "Ir", "Ir", "Ir", "Ir", "Ir", "Ir", "Ir", "Ir", "Ir", "Ir", "Ir", "Ir", "Ir", "Ir", "Ir", "Ir", "Ir", "Ir", "Ir", "Ir", "Ir", "Ir", "Ir", "Ir", "Ir", "Ir", "Ir", "Ir", "Ir", "Ir", "Ir", "Ir", "Ir", "Ir", "Ir", "Ir", "Ir", "Ir", "Ir", "Ir", "Ir", "Ir", "Ir", "Ir", "Ir", "Ir", "Ir", "Ir", "Ir", "Ir", "Ir", "Ir", "Ir", "Ir", "Ir", "Ir", "Ir", "Ir", "Ir", "Ir", "Ir"], "cell": [[11.5329, 0.0, 0.0], [0.0, 11.5329, 0.0], [0.0, 0.0, 11.5329]], "positions": [[0.001142, 0.002503, 0.005775], [0.001142, 1.925537, 1.928809], [1.924175, 0.002503, 1.928809], [1.924175, 1.925537, 0.005775], [0.001142, 0.002503, 3.843866], [0.001142, 1.924334, 5.772225], [1.922972, 0.002503, 5.772225], [1.923259, 1.924621, 3.850163], [0.001142, 0.002503, 7.700584], [0.001142, 1.925537, 9.615641], [1.924175, 0.002503, 9.615641], [1.923259, 1.924621, 7.694287], [0.001142, 3.840594, 0.005775], [0.001142, 5.768953, 1.927605], [1.923259, 3.846891, 1.927893], [1.922972, 5.768953, 0.005775], [0.001142, 3.844399, 3.847671], [0.001142, 5.768953, 5.772225], [1.923171, 3.847228, 5.772225], [1.923171, 5.768953, 3.8505], [0.001142, 3.844399, 7.696779], [0.001142, 5.768953, 9.616845], [1.923259, 3.846891, 9.616557], [1.923171, 5.768953, 7.693951], [0.001142, 7.697312, 0.005775], [0.001142, 9.61237, 1.928809], [1.923259, 7.691015, 1.927893], [1.924175, 9.61237, 0.005775], [0.001142, 7.693508, 3.847671], [0.001142, 9.613573, 5.772225], [1.923171, 7.690679, 5.772225], [1.923259, 9.613286, 3.850163], [0.001142, 7.693508, 7.696779], [0.001142, 9.61237, 9.615641], [1.923259, 7.691015, 9.616557], [1.923259, 9.613286, 7.694287], [3.839233, 0.002503, 0.005775], [3.84553, 1.924621, 1.927893], [5.767592, 0.002503, 1.927605], [5.767592, 1.924334, 0.005775], [3.843037, 0.002503, 3.847671], [3.845866, 1.924533, 5.772225], [5.767592, 0.002503, 5.772225], [5.767592, 1.924533, 3.8505], [3.843037, 0.002503, 7.696779], [3.84553, 1.924621, 9.616557], [5.767592, 0.002503, 9.616845], [5.767592, 1.924533, 7.693951], [3.843037, 3.844399, 0.005775], [3.845866, 5.768953, 1.927804], [5.767592, 3.847228, 1.927804], [5.767592, 5.768953, 0.005775], [3.845385, 3.846746, 3.850018], [3.845594, 5.768953, 5.772225], [5.767592, 3.846955, 5.772225], [5.767592, 5.768953, 3.850227], [3.845385, 3.846746, 7.694432], [3.845866, 5.768953, 9.616646], [5.767592, 3.847228, 9.616646], [5.767592, 5.768953, 7.694223], [3.843037, 7.693508, 0.005775], [3.84553, 9.613286, 1.927893], [5.767592, 7.690679, 1.927804], [5.767592, 9.613573, 0.005775], [3.845385, 7.69116, 3.850018], [3.845866, 9.613374, 5.772225], [5.767592, 7.690951, 5.772225], [5.767592, 9.613374, 3.8505], [3.845385, 7.69116, 7.694432], [3.84553, 9.613286, 9.616557], [5.767592, 7.690679, 9.616646], [5.767592, 9.613374, 7.693951], [7.695951, 0.002503, 0.005775], [7.689654, 1.924621, 1.927893], [9.611008, 0.002503, 1.928809], [9.611008, 1.925537, 0.005775], [7.692146, 0.002503, 3.847671], [7.689317, 1.924533, 5.772225], [9.612211, 0.002503, 5.772225], [9.611924, 1.924621, 3.850163], [7.692146, 0.002503, 7.696779], [7.689654, 1.924621, 9.616557], [9.611008, 0.002503, 9.615641], [9.611924, 1.924621, 7.694287], [7.692146, 3.844399, 0.005775], [7.689317, 5.768953, 1.927804], [9.611924, 3.846891, 1.927893], [9.612211, 5.768953, 0.005775], [7.689799, 3.846746, 3.850018], [7.68959, 5.768953, 5.772225], [9.612012, 3.847228, 5.772225], [9.612012, 5.768953, 3.8505], [7.689799, 3.846746, 7.694432], [7.689317, 5.768953, 9.616646], [9.611924, 3.846891, 9.616557], [9.612012, 5.768953, 7.693951], [7.692146, 7.693508, 0.005775], [7.689654, 9.613286, 1.927893], [9.611924, 7.691015, 1.927893], [9.611008, 9.61237, 0.005775], [7.689799, 7.69116, 3.850018], [7.689317, 9.613374, 5.772225], [9.612012, 7.690679, 5.772225], [9.611924, 9.613286, 3.850163], [7.689799, 7.69116, 7.694432], [7.689654, 9.613286, 9.616557], [9.611924, 7.691015, 9.616557], [9.611924, 9.613286, 7.694287]]}}, {"cell": "clean Σ5(210) tilt boundary", "k_mesh": [4, 4, 2], "energy_eV": -1051473.5005912539, "stress_GPa": [[4.3526, 0.0093, -0.1325], [0.0093, 4.9771, -0.5506], [-0.1325, -0.5506, -0.8542]], "total_site_moment_bohr_magnetons": 0.0, "start_made_by": "relaxation in the learned potential PET-OMat", "start_angstrom": {"symbols": ["Ir", "Ir", "Ir", "Ir", "Ir", "Ir", "Ir", "Ir", "Ir", "Ir", "Ir", "Ir", "Ir", "Ir", "Ir", "Ir", "Ir", "Ir", "Ir", "Ir", "Ir", "Ir", "Ir", "Ir", "Ir", "Ir", "Ir", "Ir", "Ir", "Ir", "Ir", "Ir", "Ir", "Ir", "Ir", "Ir", "Ir", "Ir", "Ir", "Ir", "Ir", "Ir", "Ir", "Ir", "Ir", "Ir", "Ir", "Ir", "Ir", "Ir", "Ir", "Ir", "Ir", "Ir", "Ir", "Ir", "Ir", "Ir", "Ir", "Ir", "Ir", "Ir", "Ir", "Ir", "Ir", "Ir", "Ir", "Ir", "Ir", "Ir", "Ir", "Ir", "Ir", "Ir", "Ir", "Ir", "Ir", "Ir", "Ir", "Ir", "Ir", "Ir", "Ir", "Ir", "Ir", "Ir", "Ir", "Ir"], "cell": [[7.6886, 0.0, 0.0], [0.0, 8.596116, 0.0], [1.890114, -0.787977, 19.69206]], "positions": [[5.745089, 3.503248, 15.555771], [5.747424, 0.955729, 16.19717], [3.823644, 2.66085, 17.117439], [3.823365, 0.11737, 18.029207], [5.74536, 1.806899, 18.804414], [9.588914, -0.77176, 19.70333], [1.931605, 1.735617, 0.910186], [3.853599, 3.425146, 1.685393], [3.85332, 0.881667, 2.597161], [1.929541, 2.586787, 3.51743], [1.931875, 0.039269, 4.158829], [3.830864, 1.742707, 14.346239], [5.760221, 3.463011, 13.145209], [1.914911, 0.926556, 12.472252], [3.837182, 2.613787, 11.614304], [3.838353, 0.076797, 10.681749], [1.916332, 1.771258, 9.8573], [3.838612, 3.46572, 9.032851], [3.839782, 0.92873, 8.100296], [5.762053, 2.61596, 7.242348], [1.916743, 0.079505, 6.569391], [3.8461, 1.79981, 5.368361], [7.667239, 7.801306, 15.555771], [7.669574, 5.253787, 16.19717], [5.745794, 6.958908, 17.117439], [5.745515, 4.415428, 18.029207], [7.66751, 6.104957, 18.804414], [3.822464, 3.526299, 19.70333], [3.853755, 6.033675, 0.910186], [5.775749, 7.723204, 1.685393], [5.77547, 5.179725, 2.597161], [3.851691, 6.884845, 3.51743], [3.854025, 4.337327, 4.158829], [5.753014, 6.040765, 14.346239], [7.682371, 7.761069, 13.145209], [3.837061, 5.224614, 12.472252], [5.759332, 6.911845, 11.614304], [5.760503, 4.374855, 10.681749], [3.838482, 6.069316, 9.8573], [5.760762, 7.763778, 9.032851], [5.761932, 5.226788, 8.100296], [7.684203, 6.914018, 7.242348], [3.838893, 4.377563, 6.569391], [5.76825, 6.097868, 5.368361], [1.900789, 3.503248, 15.555771], [1.903124, 0.955729, 16.19717], [7.667944, 2.66085, 17.117439], [7.667665, 0.11737, 18.029207], [1.90106, 1.806899, 18.804414], [5.744614, -0.77176, 19.70333], [5.775905, 1.735617, 0.910186], [7.697899, 3.425146, 1.685393], [7.69762, 0.881667, 2.597161], [5.773841, 2.586787, 3.51743], [5.776175, 0.039269, 4.158829], [7.675164, 1.742707, 14.346239], [1.915921, 3.463011, 13.145209], [5.759211, 0.926556, 12.472252], [7.681482, 2.613787, 11.614304], [7.682653, 0.076797, 10.681749], [5.760632, 1.771258, 9.8573], [7.682912, 3.46572, 9.032851], [7.684082, 0.92873, 8.100296], [1.917753, 2.61596, 7.242348], [5.761043, 0.079505, 6.569391], [7.6904, 1.79981, 5.368361], [3.822939, 7.801306, 15.555771], [3.825274, 5.253787, 16.19717], [1.901494, 6.958908, 17.117439], [1.901215, 4.415428, 18.029207], [3.82321, 6.104957, 18.804414], [7.666764, 3.526299, 19.70333], [7.698055, 6.033675, 0.910186], [1.931449, 7.723204, 1.685393], [1.93117, 5.179725, 2.597161], [7.695991, 6.884845, 3.51743], [7.698325, 4.337327, 4.158829], [1.908714, 6.040765, 14.346239], [3.838071, 7.761069, 13.145209], [7.681361, 5.224614, 12.472252], [1.915032, 6.911845, 11.614304], [1.916203, 4.374855, 10.681749], [7.682782, 6.069316, 9.8573], [1.916462, 7.763778, 9.032851], [1.917632, 5.226788, 8.100296], [3.839903, 6.914018, 7.242348], [7.683193, 4.377563, 6.569391], [1.92395, 6.097868, 5.368361]]}, "relaxed_by_dft_angstrom": {"symbols": ["Ir", "Ir", "Ir", "Ir", "Ir", "Ir", "Ir", "Ir", "Ir", "Ir", "Ir", "Ir", "Ir", "Ir", "Ir", "Ir", "Ir", "Ir", "Ir", "Ir", "Ir", "Ir", "Ir", "Ir", "Ir", "Ir", "Ir", "Ir", "Ir", "Ir", "Ir", "Ir", "Ir", "Ir", "Ir", "Ir", "Ir", "Ir", "Ir", "Ir", "Ir", "Ir", "Ir", "Ir", "Ir", "Ir", "Ir", "Ir", "Ir", "Ir", "Ir", "Ir", "Ir", "Ir", "Ir", "Ir", "Ir", "Ir", "Ir", "Ir", "Ir", "Ir", "Ir", "Ir", "Ir", "Ir", "Ir", "Ir", "Ir", "Ir", "Ir", "Ir", "Ir", "Ir", "Ir", "Ir", "Ir", "Ir", "Ir", "Ir", "Ir", "Ir", "Ir", "Ir", "Ir", "Ir", "Ir", "Ir"], "cell": [[7.6886, 0.0, 0.0], [0.0, 8.596116, 0.0], [1.890114, -0.787977, 19.69206]], "positions": [[5.74507, 3.507151, 15.552543], [5.747005, 0.956034, 16.211395], [3.823816, 2.675228, 17.130633], [3.823173, 0.119091, 18.03017], [5.745044, 1.812595, 18.803664], [9.588914, -0.771759, 19.70333], [1.93192, 1.729922, 0.910936], [3.853791, 3.423425, 1.68443], [3.853148, 0.867288, 2.583967], [1.929959, 2.586482, 3.503205], [1.931894, 0.035366, 4.162057], [3.831095, 1.735178, 14.336162], [5.760134, 3.450643, 13.148311], [1.9144, 0.919624, 12.457436], [3.837119, 2.622709, 11.604818], [3.838188, 0.066675, 10.683471], [1.916332, 1.771258, 9.8573], [3.838776, 3.475842, 9.031129], [3.839846, 0.919807, 8.109782], [5.762564, 2.622892, 7.257164], [1.91683, 0.091873, 6.566289], [3.84587, 1.807338, 5.378438], [7.66722, 7.805209, 15.552543], [7.669155, 5.254092, 16.211395], [5.745966, 6.973286, 17.130633], [5.745323, 4.417149, 18.03017], [7.667194, 6.110653, 18.803664], [3.822464, 3.526299, 19.70333], [3.85407, 6.02798, 0.910936], [5.775941, 7.721483, 1.68443], [5.775298, 5.165346, 2.583967], [3.852109, 6.88454, 3.503205], [3.854044, 4.333424, 4.162057], [5.753245, 6.033236, 14.336162], [7.682284, 7.748701, 13.148311], [3.83655, 5.217682, 12.457436], [5.759269, 6.920767, 11.604818], [5.760338, 4.364733, 10.683471], [3.838482, 6.069316, 9.8573], [5.760926, 7.7739, 9.031129], [5.761996, 5.217865, 8.109782], [7.684714, 6.92095, 7.257164], [3.83898, 4.389931, 6.566289], [5.76802, 6.105396, 5.378438], [1.90077, 3.507151, 15.552543], [1.902705, 0.956034, 16.211395], [7.668116, 2.675228, 17.130633], [7.667473, 0.119091, 18.03017], [1.900744, 1.812595, 18.803664], [5.744614, -0.771759, 19.70333], [5.77622, 1.729922, 0.910936], [7.698091, 3.423425, 1.68443], [7.697448, 0.867288, 2.583967], [5.774259, 2.586482, 3.503205], [5.776194, 0.035366, 4.162057], [7.675395, 1.735178, 14.336162], [1.915834, 3.450643, 13.148311], [5.7587, 0.919624, 12.457436], [7.681419, 2.622709, 11.604818], [7.682488, 0.066675, 10.683471], [5.760632, 1.771258, 9.8573], [7.683076, 3.475842, 9.031129], [7.684146, 0.919807, 8.109782], [1.918264, 2.622892, 7.257164], [5.76113, 0.091873, 6.566289], [7.69017, 1.807338, 5.378438], [3.82292, 7.805209, 15.552543], [3.824855, 5.254092, 16.211395], [1.901666, 6.973286, 17.130633], [1.901023, 4.417149, 18.03017], [3.822894, 6.110653, 18.803664], [7.666764, 3.526299, 19.70333], [7.69837, 6.02798, 0.910936], [1.931641, 7.721483, 1.68443], [1.930998, 5.165346, 2.583967], [7.696409, 6.88454, 3.503205], [7.698344, 4.333424, 4.162057], [1.908945, 6.033236, 14.336162], [3.837984, 7.748701, 13.148311], [7.68085, 5.217682, 12.457436], [1.914969, 6.920767, 11.604818], [1.916038, 4.364733, 10.683471], [7.682782, 6.069316, 9.8573], [1.916626, 7.7739, 9.031129], [1.917696, 5.217865, 8.109782], [3.840414, 6.92095, 7.257164], [7.68328, 4.389931, 6.566289], [1.92372, 6.105396, 5.378438]]}}, {"cell": "Σ5(210) tilt boundary with one Rh", "site": "in place of one Ir, 0.0 Å from site 3, 12 neighbours at 2.81–2.94 Å and the next at 3.84", "energy_from_the_grain_eV": -0.118, "k_mesh": [4, 4, 2], "energy_eV": -1045940.2641863785, "stress_GPa": [[4.3165, 0.008, -0.1347], [0.008, 4.9514, -0.5241], [-0.1347, -0.5241, -0.8937]], "total_site_moment_bohr_magnetons": 0.0, "start_made_by": "relaxation in the learned potential PET-OMat", "start_angstrom": {"symbols": ["Ir", "Ir", "Ir", "Ir", "Ir", "Ir", "Ir", "Ir", "Ir", "Ir", "Ir", "Ir", "Ir", "Ir", "Ir", "Ir", "Ir", "Ir", "Ir", "Ir", "Ir", "Ir", "Ir", "Ir", "Ir", "Ir", "Ir", "Ir", "Ir", "Ir", "Ir", "Ir", "Ir", "Ir", "Ir", "Ir", "Ir", "Ir", "Ir", "Ir", "Ir", "Ir", "Ir", "Ir", "Ir", "Ir", "Ir", "Ir", "Ir", "Ir", "Ir", "Ir", "Ir", "Ir", "Ir", "Ir", "Ir", "Ir", "Ir", "Ir", "Ir", "Ir", "Ir", "Ir", "Ir", "Ir", "Ir", "Ir", "Ir", "Ir", "Ir", "Ir", "Ir", "Ir", "Ir", "Ir", "Ir", "Ir", "Ir", "Ir", "Ir", "Ir", "Ir", "Ir", "Ir", "Ir", "Ir", "Rh"], "cell": [[7.6886, 0.0, 0.0], [0.0, 8.596116, 0.0], [1.890114, -0.787977, 19.69206]], "positions": [[5.746117, 3.515135, 15.556863], [5.748387, 0.963258, 16.218138], [3.825201, 2.682443, 17.137353], [3.824725, 0.12676, 18.035749], [5.746866, 1.819778, 18.809763], [9.590023, -0.764103, 19.709916], [1.933418, 1.737595, 0.916963], [3.855143, 3.432133, 1.690116], [3.854751, 0.876838, 2.592445], [1.931267, 2.601191, 3.510243], [1.933028, 0.047756, 4.168154], [3.830238, 1.737738, 14.340121], [5.758003, 3.445621, 13.153272], [1.912614, 0.915211, 12.464601], [3.835877, 2.617434, 11.610607], [3.836569, 0.062282, 10.688179], [1.914631, 1.766436, 9.862812], [3.837438, 3.47207, 9.037931], [3.838295, 0.917023, 8.112826], [5.760964, 2.618663, 7.265835], [1.915061, 0.088533, 6.569284], [3.844376, 1.809711, 5.382921], [7.668656, 7.813238, 15.557097], [7.670536, 5.261325, 16.217964], [5.747243, 6.980488, 17.136979], [5.747115, 4.424783, 18.034762], [7.668685, 6.118533, 18.808481], [3.823649, 3.532458, 19.706122], [3.854749, 6.035632, 0.914845], [5.777554, 7.730112, 1.688749], [5.776574, 5.170911, 2.58848], [3.857142, 6.895612, 3.494315], [3.857451, 4.347354, 4.168609], [5.75216, 6.036341, 14.341168], [7.680706, 7.74455, 13.153142], [3.834845, 5.213511, 12.466665], [5.757561, 6.915958, 11.613188], [5.758657, 4.360344, 10.690201], [3.836454, 6.064324, 9.865781], [5.759174, 7.770412, 9.039253], [5.760608, 5.212483, 8.115884], [7.680958, 6.919315, 7.27891], [3.839287, 4.388371, 6.569471], [5.767126, 6.111665, 5.382778], [1.902523, 3.515802, 15.556679], [1.904246, 0.963536, 16.21809], [7.66972, 2.682016, 17.135885], [7.669112, 0.126684, 18.035153], [1.901994, 1.819754, 18.809763], [5.746086, -0.7641, 19.709978], [5.777735, 1.738425, 0.914977], [7.6997, 3.432127, 1.690015], [7.698788, 0.876767, 2.592449], [5.775609, 2.5944, 3.50807], [5.777668, 0.044152, 4.167146], [7.67454, 1.737935, 14.341899], [1.913632, 3.444255, 13.152721], [5.757275, 0.915393, 12.465551], [7.679667, 2.617774, 11.61066], [7.68061, 0.062301, 10.688163], [5.759083, 1.766699, 9.865181], [7.681278, 3.47223, 9.037713], [7.682728, 0.917068, 8.112704], [1.916833, 2.625448, 7.263754], [5.758958, 0.084977, 6.570935], [7.690177, 1.809586, 5.382973], [3.824159, 7.813484, 15.557291], [3.826505, 5.261593, 16.218117], [1.903464, 6.980194, 17.136796], [1.902385, 4.4248, 18.035088], [3.824479, 6.11894, 18.810424], [7.667982, 3.533697, 19.708313], [7.700506, 6.035642, 0.914772], [1.93303, 7.72696, 1.696348], [1.932333, 5.16772, 2.587817], [7.694282, 6.895445, 3.493978], [7.696896, 4.347269, 4.168753], [1.908121, 6.036661, 14.342817], [3.835209, 7.744544, 13.153052], [7.679262, 5.2137, 12.466919], [1.913456, 6.917173, 11.610311], [1.91435, 4.359517, 10.692714], [7.68138, 6.064433, 9.86603], [1.915002, 7.767002, 9.031393], [1.916285, 5.208028, 8.118884], [3.840708, 6.919116, 7.278561], [7.67951, 4.388646, 6.569526], [1.923696, 6.100909, 5.380436]]}, "relaxed_by_dft_angstrom": {"symbols": ["Ir", "Ir", "Ir", "Ir", "Ir", "Ir", "Ir", "Ir", "Ir", "Ir", "Ir", "Ir", "Ir", "Ir", "Ir", "Ir", "Ir", "Ir", "Ir", "Ir", "Ir", "Ir", "Ir", "Ir", "Ir", "Ir", "Ir", "Ir", "Ir", "Ir", "Ir", "Ir", "Ir", "Ir", "Ir", "Ir", "Ir", "Ir", "Ir", "Ir", "Ir", "Ir", "Ir", "Ir", "Ir", "Ir", "Ir", "Ir", "Ir", "Ir", "Ir", "Ir", "Ir", "Ir", "Ir", "Ir", "Ir", "Ir", "Ir", "Ir", "Ir", "Ir", "Ir", "Ir", "Ir", "Ir", "Ir", "Ir", "Ir", "Ir", "Ir", "Ir", "Ir", "Ir", "Ir", "Ir", "Ir", "Ir", "Ir", "Ir", "Ir", "Ir", "Ir", "Ir", "Ir", "Ir", "Ir", "Rh"], "cell": [[7.6886, 0.0, 0.0], [0.0, 8.596116, 0.0], [1.890114, -0.787977, 19.69206]], "positions": [[5.746117, 3.515135, 15.556863], [5.748387, 0.963258, 16.218138], [3.825201, 2.682443, 17.137353], [3.824725, 0.12676, 18.035749], [5.746866, 1.819778, 18.809763], [9.590023, -0.764103, 19.709916], [1.933418, 1.737595, 0.916963], [3.855143, 3.432133, 1.690116], [3.854751, 0.876838, 2.592445], [1.931267, 2.601191, 3.510243], [1.933028, 0.047756, 4.168154], [3.830238, 1.737738, 14.340121], [5.758003, 3.445621, 13.153272], [1.912614, 0.915211, 12.464601], [3.835877, 2.617434, 11.610607], [3.836569, 0.062282, 10.688179], [1.914631, 1.766436, 9.862812], [3.837438, 3.47207, 9.037931], [3.838295, 0.917023, 8.112826], [5.760964, 2.618663, 7.265835], [1.915061, 0.088533, 6.569284], [3.844376, 1.809711, 5.382921], [7.668656, 7.813238, 15.557097], [7.670536, 5.261325, 16.217964], [5.747243, 6.980488, 17.136979], [5.747115, 4.424783, 18.034762], [7.668685, 6.118533, 18.808481], [3.823649, 3.532458, 19.706122], [3.854749, 6.035632, 0.914845], [5.777554, 7.730112, 1.688749], [5.776574, 5.170911, 2.58848], [3.857142, 6.895612, 3.494315], [3.857451, 4.347354, 4.168609], [5.75216, 6.036341, 14.341168], [7.680706, 7.74455, 13.153142], [3.834845, 5.213511, 12.466665], [5.757561, 6.915958, 11.613188], [5.758657, 4.360344, 10.690201], [3.836454, 6.064324, 9.865781], [5.759174, 7.770412, 9.039253], [5.760608, 5.212483, 8.115884], [7.680958, 6.919315, 7.27891], [3.839287, 4.388371, 6.569471], [5.767126, 6.111665, 5.382778], [1.902523, 3.515802, 15.556679], [1.904246, 0.963536, 16.21809], [7.66972, 2.682016, 17.135885], [7.669112, 0.126684, 18.035153], [1.901994, 1.819754, 18.809763], [5.746086, -0.7641, 19.709978], [5.777735, 1.738425, 0.914977], [7.6997, 3.432127, 1.690015], [7.698788, 0.876767, 2.592449], [5.775609, 2.5944, 3.50807], [5.777668, 0.044152, 4.167146], [7.67454, 1.737935, 14.341899], [1.913632, 3.444255, 13.152721], [5.757275, 0.915393, 12.465551], [7.679667, 2.617774, 11.61066], [7.68061, 0.062301, 10.688163], [5.759083, 1.766699, 9.865181], [7.681278, 3.47223, 9.037713], [7.682728, 0.917068, 8.112704], [1.916833, 2.625448, 7.263754], [5.758958, 0.084977, 6.570935], [7.690177, 1.809586, 5.382973], [3.824159, 7.813484, 15.557291], [3.826505, 5.261593, 16.218117], [1.903464, 6.980194, 17.136796], [1.902385, 4.4248, 18.035088], [3.824479, 6.11894, 18.810424], [7.667982, 3.533697, 19.708313], [7.700506, 6.035642, 0.914772], [1.93303, 7.72696, 1.696348], [1.932333, 5.16772, 2.587817], [7.694282, 6.895445, 3.493978], [7.696896, 4.347269, 4.168753], [1.908121, 6.036661, 14.342817], [3.835209, 7.744544, 13.153052], [7.679262, 5.2137, 12.466919], [1.913456, 6.917173, 11.610311], [1.91435, 4.359517, 10.692714], [7.68138, 6.064433, 9.86603], [1.915002, 7.767002, 9.031393], [1.916285, 5.208028, 8.118884], [3.840708, 6.919116, 7.278561], [7.67951, 4.388646, 6.569526], [1.923696, 6.100909, 5.380436]]}}, {"cell": "Σ5(210) tilt boundary with one Rh", "site": "in place of one Ir, 0.0 Å from site 8, with like sites only 2.69 Å apart, 12 neighbours at 2.62–2.76 Å and the next at 3.78", "energy_from_the_grain_eV": -0.039, "k_mesh": [4, 4, 2], "energy_eV": -1045940.1843753911, "stress_GPa": [[4.4842, 0.0105, -0.1278], [0.0105, 5.0862, -0.517], [-0.1278, -0.517, -0.6346]], "total_site_moment_bohr_magnetons": 0.0, "start_made_by": "relaxation in the learned potential PET-OMat", "start_angstrom": {"symbols": ["Ir", "Ir", "Ir", "Ir", "Ir", "Ir", "Ir", "Ir", "Ir", "Ir", "Ir", "Ir", "Ir", "Ir", "Ir", "Ir", "Ir", "Ir", "Ir", "Ir", "Ir", "Ir", "Ir", "Ir", "Ir", "Ir", "Ir", "Ir", "Ir", "Ir", "Ir", "Ir", "Ir", "Ir", "Ir", "Ir", "Ir", "Rh", "Ir", "Ir", "Ir", "Ir", "Ir", "Ir", "Ir", "Ir", "Ir", "Ir", "Ir", "Ir", "Ir", "Ir", "Ir", "Ir", "Ir", "Ir", "Ir", "Ir", "Ir", "Ir", "Ir", "Ir", "Ir", "Ir", "Ir", "Ir", "Ir", "Ir", "Ir", "Ir", "Ir", "Ir", "Ir", "Ir", "Ir", "Ir", "Ir", "Ir", "Ir", "Ir", "Ir", "Ir", "Ir", "Ir", "Ir", "Ir", "Ir", "Ir"], "cell": [[7.6886, 0.0, 0.0], [0.0, 8.596116, 0.0], [1.890114, -0.787977, 19.69206]], "positions": [[5.746802, 3.494225, 15.549775], [5.748756, 0.949563, 16.216376], [3.82635, 2.667794, 17.133628], [3.824973, 0.110511, 18.034141], [5.746783, 1.804477, 18.808237], [9.590539, -0.779488, 19.70887], [1.933677, 1.721849, 0.915688], [3.85564, 3.41558, 1.688328], [3.855192, 0.860226, 2.589003], [1.931641, 2.580965, 3.509473], [1.933802, 0.027666, 4.167318], [3.827115, 1.737799, 14.35236], [5.757775, 3.480564, 13.14359], [1.912601, 0.934642, 12.463063], [3.835776, 2.63723, 11.610116], [3.836946, 0.082458, 10.688385], [1.914428, 1.78572, 9.867023], [3.835306, 3.489084, 9.035911], [3.836816, 0.932014, 8.115968], [5.760659, 2.637842, 7.273192], [1.914394, 0.107067, 6.571288], [3.843208, 1.81349, 5.393173], [7.66955, 7.796403, 15.556892], [7.671528, 5.248794, 16.215176], [5.747684, 6.966009, 17.13452], [5.747101, 4.407347, 18.028248], [7.668358, 6.102046, 18.807965], [3.824257, 3.519045, 19.70799], [3.855969, 6.019827, 0.915072], [5.777778, 7.713383, 1.689325], [5.77711, 5.157847, 2.588812], [3.854909, 6.87889, 3.510229], [3.855459, 4.324516, 4.167138], [5.752211, 6.037586, 14.341446], [7.68173, 7.765953, 13.152473], [3.835834, 5.230148, 12.46597], [5.757608, 6.938096, 11.611135], [5.758507, 4.380197, 10.682262], [3.835176, 6.0837, 9.864125], [5.758975, 7.784638, 9.040242], [5.760292, 5.23578, 8.111354], [7.683767, 6.933573, 7.264377], [3.837033, 4.405631, 6.571731], [5.76606, 6.110628, 5.398634], [1.902326, 3.497788, 15.556804], [1.904278, 0.949819, 16.218163], [7.669, 2.667979, 17.133973], [7.669318, 0.11052, 18.0343], [1.902634, 1.804779, 18.808355], [5.745981, -0.779604, 19.708784], [5.778196, 1.721967, 0.915824], [7.700001, 3.415662, 1.68847], [7.69911, 0.86016, 2.589078], [5.776222, 2.581143, 3.510538], [5.778036, 0.027381, 4.168198], [7.676526, 1.737943, 14.351525], [1.913573, 3.466407, 13.15246], [5.756849, 0.93708, 12.460376], [7.679322, 2.637034, 11.610285], [7.679874, 0.082434, 10.688424], [5.758769, 1.783731, 9.863398], [7.682836, 3.488966, 9.035812], [7.683501, 0.931962, 8.115931], [1.916392, 2.636748, 7.271113], [5.758664, 0.108774, 6.572958], [7.689745, 1.813481, 5.393364], [3.823946, 7.796396, 15.556842], [3.825791, 5.248769, 16.215203], [1.903379, 6.966213, 17.13635], [1.90285, 4.408946, 18.033656], [3.825386, 6.101938, 18.807809], [7.667957, 3.519028, 19.708004], [7.700203, 6.019964, 0.915858], [1.933609, 7.713225, 1.689285], [1.932895, 5.15868, 2.589025], [7.697305, 6.879016, 3.510296], [7.700659, 4.324684, 4.167379], [1.907838, 6.034776, 14.340109], [3.83389, 7.766008, 13.152343], [7.677559, 5.230036, 12.465925], [1.913165, 6.932972, 11.609612], [1.913974, 4.380666, 10.687662], [7.682179, 6.083649, 9.864099], [1.914671, 7.786385, 9.037985], [1.915873, 5.231235, 8.114567], [3.837768, 6.933538, 7.264419], [7.680404, 4.405564, 6.571637], [1.922327, 6.110781, 5.389435]]}, "relaxed_by_dft_angstrom": {"symbols": ["Ir", "Ir", "Ir", "Ir", "Ir", "Ir", "Ir", "Ir", "Ir", "Ir", "Ir", "Ir", "Ir", "Ir", "Ir", "Ir", "Ir", "Ir", "Ir", "Ir", "Ir", "Ir", "Ir", "Ir", "Ir", "Ir", "Ir", "Ir", "Ir", "Ir", "Ir", "Ir", "Ir", "Ir", "Ir", "Ir", "Ir", "Rh", "Ir", "Ir", "Ir", "Ir", "Ir", "Ir", "Ir", "Ir", "Ir", "Ir", "Ir", "Ir", "Ir", "Ir", "Ir", "Ir", "Ir", "Ir", "Ir", "Ir", "Ir", "Ir", "Ir", "Ir", "Ir", "Ir", "Ir", "Ir", "Ir", "Ir", "Ir", "Ir", "Ir", "Ir", "Ir", "Ir", "Ir", "Ir", "Ir", "Ir", "Ir", "Ir", "Ir", "Ir", "Ir", "Ir", "Ir", "Ir", "Ir", "Ir"], "cell": [[7.6886, 0.0, 0.0], [0.0, 8.596116, 0.0], [1.890114, -0.787977, 19.69206]], "positions": [[5.746802, 3.494225, 15.549775], [5.748756, 0.949563, 16.216376], [3.82635, 2.667794, 17.133628], [3.824973, 0.110511, 18.034141], [5.746783, 1.804477, 18.808237], [9.590539, -0.779488, 19.70887], [1.933677, 1.721849, 0.915688], [3.85564, 3.41558, 1.688328], [3.855192, 0.860226, 2.589003], [1.931641, 2.580965, 3.509473], [1.933802, 0.027666, 4.167318], [3.827115, 1.737799, 14.35236], [5.757775, 3.480564, 13.14359], [1.912601, 0.934642, 12.463063], [3.835776, 2.63723, 11.610116], [3.836946, 0.082458, 10.688385], [1.914428, 1.78572, 9.867023], [3.835306, 3.489084, 9.035911], [3.836816, 0.932014, 8.115968], [5.760659, 2.637842, 7.273192], [1.914394, 0.107067, 6.571288], [3.843208, 1.81349, 5.393173], [7.66955, 7.796403, 15.556892], [7.671528, 5.248794, 16.215176], [5.747684, 6.966009, 17.13452], [5.747101, 4.407347, 18.028248], [7.668358, 6.102046, 18.807965], [3.824257, 3.519045, 19.70799], [3.855969, 6.019827, 0.915072], [5.777778, 7.713383, 1.689325], [5.77711, 5.157847, 2.588812], [3.854909, 6.87889, 3.510229], [3.855459, 4.324516, 4.167138], [5.752211, 6.037586, 14.341446], [7.68173, 7.765953, 13.152473], [3.835834, 5.230148, 12.46597], [5.757608, 6.938096, 11.611135], [5.758507, 4.380197, 10.682262], [3.835176, 6.0837, 9.864125], [5.758975, 7.784638, 9.040242], [5.760292, 5.23578, 8.111354], [7.683767, 6.933573, 7.264377], [3.837033, 4.405631, 6.571731], [5.76606, 6.110628, 5.398634], [1.902326, 3.497788, 15.556804], [1.904278, 0.949819, 16.218163], [7.669, 2.667979, 17.133973], [7.669318, 0.11052, 18.0343], [1.902634, 1.804779, 18.808355], [5.745981, -0.779604, 19.708784], [5.778196, 1.721967, 0.915824], [7.700001, 3.415662, 1.68847], [7.69911, 0.86016, 2.589078], [5.776222, 2.581143, 3.510538], [5.778036, 0.027381, 4.168198], [7.676526, 1.737943, 14.351525], [1.913573, 3.466407, 13.15246], [5.756849, 0.93708, 12.460376], [7.679322, 2.637034, 11.610285], [7.679874, 0.082434, 10.688424], [5.758769, 1.783731, 9.863398], [7.682836, 3.488966, 9.035812], [7.683501, 0.931962, 8.115931], [1.916392, 2.636748, 7.271113], [5.758664, 0.108774, 6.572958], [7.689745, 1.813481, 5.393364], [3.823946, 7.796396, 15.556842], [3.825791, 5.248769, 16.215203], [1.903379, 6.966213, 17.13635], [1.90285, 4.408946, 18.033656], [3.825386, 6.101938, 18.807809], [7.667957, 3.519028, 19.708004], [7.700203, 6.019964, 0.915858], [1.933609, 7.713225, 1.689285], [1.932895, 5.15868, 2.589025], [7.697305, 6.879016, 3.510296], [7.700659, 4.324684, 4.167379], [1.907838, 6.034776, 14.340109], [3.83389, 7.766008, 13.152343], [7.677559, 5.230036, 12.465925], [1.913165, 6.932972, 11.609612], [1.913974, 4.380666, 10.687662], [7.682179, 6.083649, 9.864099], [1.914671, 7.786385, 9.037985], [1.915873, 5.231235, 8.114567], [3.837768, 6.933538, 7.264419], [7.680404, 4.405564, 6.571637], [1.922327, 6.110781, 5.389435]]}}, {"cell": "Σ5(210) tilt boundary with one Rh", "site": "in place of one Ir, 0.0 Å from site 7, 12 neighbours at 2.60–2.90 Å and the next at 3.80", "energy_from_the_grain_eV": -0.011, "k_mesh": [4, 4, 2], "energy_eV": -1045940.1567384006, "stress_GPa": [[4.5195, 0.0087, -0.1338], [0.0087, 5.1448, -0.5158], [-0.1338, -0.5158, -0.6856]], "total_site_moment_bohr_magnetons": 0.0, "start_made_by": "relaxation in the learned potential PET-OMat", "start_angstrom": {"symbols": ["Ir", "Ir", "Ir", "Ir", "Ir", "Ir", "Ir", "Ir", "Ir", "Ir", "Ir", "Ir", "Ir", "Ir", "Ir", "Ir", "Ir", "Ir", "Rh", "Ir", "Ir", "Ir", "Ir", "Ir", "Ir", "Ir", "Ir", "Ir", "Ir", "Ir", "Ir", "Ir", "Ir", "Ir", "Ir", "Ir", "Ir", "Ir", "Ir", "Ir", "Ir", "Ir", "Ir", "Ir", "Ir", "Ir", "Ir", "Ir", "Ir", "Ir", "Ir", "Ir", "Ir", "Ir", "Ir", "Ir", "Ir", "Ir", "Ir", "Ir", "Ir", "Ir", "Ir", "Ir", "Ir", "Ir", "Ir", "Ir", "Ir", "Ir", "Ir", "Ir", "Ir", "Ir", "Ir", "Ir", "Ir", "Ir", "Ir", "Ir", "Ir", "Ir", "Ir", "Ir", "Ir", "Ir", "Ir", "Ir"], "cell": [[7.6886, 0.0, 0.0], [0.0, 8.596116, 0.0], [1.890114, -0.787977, 19.69206]], "positions": [[5.746507, 3.513373, 15.556312], [5.748275, 0.961578, 16.21792], [3.825418, 2.680534, 17.136363], [3.824839, 0.124961, 18.036544], [5.746735, 1.818603, 18.80994], [9.59023, -0.765786, 19.710199], [1.933448, 1.735926, 0.917503], [3.855494, 3.429668, 1.690165], [3.854742, 0.873887, 2.593041], [1.930409, 2.593632, 3.50789], [1.934506, 0.04338, 4.172662], [3.830072, 1.739149, 14.342771], [5.757411, 3.448461, 13.15093], [1.912134, 0.918205, 12.464518], [3.83554, 2.61834, 11.604657], [3.836515, 0.060889, 10.689058], [1.914464, 1.76928, 9.863858], [3.837157, 3.476601, 9.036441], [3.838115, 0.918167, 8.12939], [5.758224, 2.618576, 7.261352], [1.92456, 0.094018, 6.576756], [3.845359, 1.816996, 5.377817], [7.668685, 7.811782, 15.557108], [7.670607, 5.260116, 16.217936], [5.747387, 6.978987, 17.136716], [5.747098, 4.423202, 18.035681], [7.668868, 6.117059, 18.81036], [3.823834, 3.532718, 19.709103], [3.855749, 6.034785, 0.917314], [5.77774, 7.728451, 1.692503], [5.776584, 5.171889, 2.590413], [3.85352, 6.891648, 3.511108], [3.855534, 4.340835, 4.16607], [5.751699, 6.035887, 14.341369], [7.679949, 7.746547, 13.152747], [3.834646, 5.215624, 12.462193], [5.757651, 6.918886, 11.610764], [5.759802, 4.364235, 10.687086], [3.836657, 6.069328, 9.858539], [5.761103, 7.770852, 9.036875], [5.761281, 5.216089, 8.113625], [7.683116, 6.92106, 7.258948], [3.836623, 4.385614, 6.572495], [5.767709, 6.104303, 5.384964], [1.902396, 3.513326, 15.556217], [1.904553, 0.961633, 16.217936], [7.669719, 2.680336, 17.135973], [7.669209, 0.124745, 18.036452], [1.902388, 1.8187, 18.809906], [5.746047, -0.765693, 19.71042], [5.777967, 1.735989, 0.917461], [7.699599, 3.430169, 1.68962], [7.699016, 0.87289, 2.593468], [5.776964, 2.593467, 3.508005], [5.776564, 0.04306, 4.172803], [7.674452, 1.738628, 14.344384], [1.913933, 3.448441, 13.150866], [5.757624, 0.918146, 12.464395], [7.67983, 2.619811, 11.607143], [7.680724, 0.064908, 10.688545], [5.758822, 1.769235, 9.86368], [7.681124, 3.472537, 9.037247], [7.682268, 0.916977, 8.111027], [1.918995, 2.61865, 7.261755], [5.748566, 0.094059, 6.576664], [7.689949, 1.811652, 5.378337], [3.824363, 7.810963, 15.555833], [3.82661, 5.25998, 16.218091], [1.903509, 6.978688, 17.13636], [1.902652, 4.423128, 18.035688], [3.824583, 6.11713, 18.810439], [7.668101, 3.53272, 19.709058], [7.699938, 6.034848, 0.917288], [1.933061, 7.728406, 1.692443], [1.932686, 5.171786, 2.590199], [7.698038, 6.891554, 3.511173], [7.699741, 4.341514, 4.166742], [1.908428, 6.036182, 14.343101], [3.835764, 7.74777, 13.150955], [7.679235, 5.215912, 12.464239], [1.913183, 6.919069, 11.610721], [1.9129, 4.364282, 10.686997], [7.68091, 6.069487, 9.861044], [1.913088, 7.771094, 9.036968], [1.915142, 5.216074, 8.113598], [3.838976, 6.918416, 7.264096], [7.68105, 4.382447, 6.572602], [1.922199, 6.10447, 5.385823]]}, "relaxed_by_dft_angstrom": {"symbols": ["Ir", "Ir", "Ir", "Ir", "Ir", "Ir", "Ir", "Ir", "Ir", "Ir", "Ir", "Ir", "Ir", "Ir", "Ir", "Ir", "Ir", "Ir", "Rh", "Ir", "Ir", "Ir", "Ir", "Ir", "Ir", "Ir", "Ir", "Ir", "Ir", "Ir", "Ir", "Ir", "Ir", "Ir", "Ir", "Ir", "Ir", "Ir", "Ir", "Ir", "Ir", "Ir", "Ir", "Ir", "Ir", "Ir", "Ir", "Ir", "Ir", "Ir", "Ir", "Ir", "Ir", "Ir", "Ir", "Ir", "Ir", "Ir", "Ir", "Ir", "Ir", "Ir", "Ir", "Ir", "Ir", "Ir", "Ir", "Ir", "Ir", "Ir", "Ir", "Ir", "Ir", "Ir", "Ir", "Ir", "Ir", "Ir", "Ir", "Ir", "Ir", "Ir", "Ir", "Ir", "Ir", "Ir", "Ir", "Ir"], "cell": [[7.6886, 0.0, 0.0], [0.0, 8.596116, 0.0], [1.890114, -0.787977, 19.69206]], "positions": [[5.74643, 3.511515, 15.557816], [5.746986, 0.960681, 16.216919], [3.824351, 2.680521, 17.13658], [3.823773, 0.12486, 18.038026], [5.745534, 1.818, 18.810415], [9.58928, -0.766011, 19.71072], [1.932199, 1.735691, 0.918414], [3.854275, 3.429567, 1.690766], [3.853602, 0.874552, 2.594307], [1.927929, 2.591515, 3.508177], [1.934991, 0.039871, 4.174362], [3.831276, 1.737062, 14.338608], [5.759094, 3.450233, 13.152178], [1.913659, 0.919214, 12.463825], [3.836354, 2.619523, 11.606559], [3.837375, 0.06116, 10.693837], [1.91415, 1.770553, 9.864582], [3.838014, 3.477846, 9.036908], [3.839033, 0.920965, 8.130958], [5.759184, 2.620338, 7.259187], [1.922314, 0.096228, 6.576657], [3.846648, 1.817447, 5.369737], [7.668102, 7.810278, 15.558762], [7.669614, 5.258882, 16.217276], [5.746164, 6.978707, 17.136748], [5.74588, 4.423058, 18.036048], [7.6676, 6.116513, 18.810757], [3.823091, 3.532472, 19.709076], [3.85461, 6.034203, 0.917791], [5.776336, 7.728083, 1.692546], [5.776012, 5.171133, 2.589916], [3.852319, 6.890515, 3.510048], [3.854677, 4.340458, 4.167253], [5.752853, 6.034504, 14.339536], [7.681348, 7.748241, 13.153863], [3.83602, 5.216106, 12.459097], [5.758794, 6.920489, 11.610636], [5.760218, 4.365623, 10.687172], [3.837743, 6.071316, 9.857542], [5.761093, 7.771045, 9.036054], [5.762357, 5.217654, 8.113998], [7.684102, 6.922492, 7.259187], [3.838049, 4.388536, 6.57396], [5.768686, 6.10155, 5.383126], [1.90083, 3.511365, 15.557868], [1.903262, 0.960537, 16.216832], [7.668499, 2.680192, 17.137015], [7.667853, 0.124355, 18.037105], [1.901289, 1.818256, 18.809879], [5.745204, -0.765922, 19.710208], [5.77695, 1.735833, 0.918431], [7.698538, 3.429612, 1.689626], [7.697777, 0.871606, 2.594018], [5.776849, 2.591587, 3.508549], [5.774249, 0.039887, 4.174525], [7.675348, 1.736433, 14.341084], [1.915078, 3.450245, 13.152245], [5.758164, 0.919173, 12.463905], [7.68065, 2.619248, 11.605703], [7.681757, 0.064649, 10.688528], [5.761249, 1.770631, 9.864601], [7.682406, 3.472293, 9.037762], [7.683397, 0.918293, 8.111463], [1.920341, 2.620315, 7.259364], [5.753779, 0.096378, 6.576859], [7.690633, 1.813716, 5.379263], [3.82332, 7.809978, 15.557792], [3.824941, 5.25862, 16.217057], [1.902281, 6.979266, 17.137499], [1.901484, 4.42298, 18.036024], [3.823496, 6.116565, 18.810446], [7.667028, 3.532407, 19.709318], [7.698879, 6.034801, 0.917086], [1.932203, 7.728065, 1.692568], [1.931122, 5.171026, 2.589672], [7.696729, 6.890311, 3.512344], [7.6989, 4.339253, 4.167006], [1.909494, 6.034155, 14.338925], [3.837282, 7.747752, 13.152955], [7.680195, 5.217434, 12.464204], [1.91397, 6.920561, 11.610765], [1.914768, 4.365657, 10.687202], [7.682001, 6.069338, 9.861107], [1.915016, 7.771041, 9.036084], [1.915916, 5.217845, 8.114145], [3.839852, 6.920977, 7.261417], [7.682621, 4.384228, 6.57389], [1.923144, 6.10179, 5.383496]]}}, {"cell": "clean Σ9(221) tilt boundary", "k_mesh": [4, 4, 2], "energy_eV": -1147066.0286513057, "stress_GPa": [[1.8334, -0.0, -0.0], [-0.0, 0.2645, -0.0], [-0.0, -0.0, -0.5815]], "total_site_moment_bohr_magnetons": 0.0, "start_made_by": "relaxation in the learned potential PET-OMat", "start_angstrom": {"symbols": ["Ir", "Ir", "Ir", "Ir", "Ir", "Ir", "Ir", "Ir", "Ir", "Ir", "Ir", "Ir", "Ir", "Ir", "Ir", "Ir", "Ir", "Ir", "Ir", "Ir", "Ir", "Ir", "Ir", "Ir", "Ir", "Ir", "Ir", "Ir", "Ir", "Ir", "Ir", "Ir", "Ir", "Ir", "Ir", "Ir", "Ir", "Ir", "Ir", "Ir", "Ir", "Ir", "Ir", "Ir", "Ir", "Ir", "Ir", "Ir", "Ir", "Ir", "Ir", "Ir", "Ir", "Ir", "Ir", "Ir", "Ir", "Ir", "Ir", "Ir", "Ir", "Ir", "Ir", "Ir", "Ir", "Ir", "Ir", "Ir", "Ir", "Ir", "Ir", "Ir", "Ir", "Ir", "Ir", "Ir", "Ir", "Ir", "Ir", "Ir", "Ir", "Ir", "Ir", "Ir", "Ir", "Ir", "Ir", "Ir", "Ir", "Ir", "Ir", "Ir", "Ir", "Ir", "Ir", "Ir"], "cell": [[8.154992, 0.0, -0.0], [-0.0, 8.154992, -0.0], [0.0, 0.0, 21.099792]], "positions": [[0.678684, 7.547526, 16.382604], [2.037849, 1.568102, 17.001145], [0.678684, 3.905621, 17.550378], [2.037849, 6.122814, 18.220064], [0.678684, 0.233562, 18.90288], [2.037849, 2.520916, 19.515899], [0.678684, 4.768518, 20.141892], [2.037849, 7.015633, 20.797578], [0.678684, 1.164961, 0.329285], [2.037849, 3.412075, 0.98497], [0.678684, 5.659678, 1.610963], [2.037849, 7.947032, 2.223982], [0.678684, 2.05778, 2.906798], [2.037849, 4.274973, 3.576485], [0.678684, 6.612492, 4.125717], [2.037849, 0.633068, 4.744258], [2.037849, 3.47003, 15.294155], [0.678684, 5.645598, 14.675613], [2.037849, 7.983117, 14.126381], [0.678684, 2.045318, 13.456694], [2.037849, 4.311058, 12.773879], [0.678684, 6.598411, 12.160859], [2.037849, 0.691023, 11.534866], [0.678684, 2.938137, 10.879181], [2.037849, 5.242457, 10.247682], [0.678684, 7.489571, 9.591996], [2.037849, 1.582182, 8.966003], [0.678684, 3.869536, 8.352984], [2.037849, 6.135276, 7.670168], [0.678684, 0.197477, 7.000481], [2.037849, 2.534996, 6.451249], [0.678684, 4.710563, 5.832708], [3.397014, 7.547526, 16.382604], [4.75618, 1.568102, 17.001145], [3.397014, 3.905621, 17.550378], [4.75618, 6.122814, 18.220064], [3.397014, 0.233562, 18.90288], [4.75618, 2.520916, 19.515899], [3.397014, 4.768518, 20.141892], [4.75618, 7.015633, 20.797578], [3.397014, 1.164961, 0.329285], [4.75618, 3.412075, 0.98497], [3.397014, 5.659678, 1.610963], [4.75618, 7.947032, 2.223982], [3.397014, 2.05778, 2.906798], [4.75618, 4.274973, 3.576485], [3.397014, 6.612492, 4.125717], [4.75618, 0.633068, 4.744258], [4.75618, 3.47003, 15.294155], [3.397014, 5.645598, 14.675613], [4.75618, 7.983117, 14.126381], [3.397014, 2.045318, 13.456694], [4.75618, 4.311058, 12.773879], [3.397014, 6.598411, 12.160859], [4.75618, 0.691023, 11.534866], [3.397014, 2.938137, 10.879181], [4.75618, 5.242457, 10.247682], [3.397014, 7.489571, 9.591996], [4.75618, 1.582182, 8.966003], [3.397014, 3.869536, 8.352984], [4.75618, 6.135276, 7.670168], [3.397014, 0.197477, 7.000481], [4.75618, 2.534996, 6.451249], [3.397014, 4.710563, 5.832708], [6.115345, 7.547526, 16.382604], [7.47451, 1.568102, 17.001145], [6.115345, 3.905621, 17.550378], [7.47451, 6.122814, 18.220064], [6.115345, 0.233562, 18.90288], [7.47451, 2.520916, 19.515899], [6.115345, 4.768518, 20.141892], [7.47451, 7.015633, 20.797578], [6.115345, 1.164961, 0.329285], [7.47451, 3.412075, 0.98497], [6.115345, 5.659678, 1.610963], [7.47451, 7.947032, 2.223982], [6.115345, 2.05778, 2.906798], [7.47451, 4.274973, 3.576485], [6.115345, 6.612492, 4.125717], [7.47451, 0.633068, 4.744258], [7.47451, 3.47003, 15.294155], [6.115345, 5.645598, 14.675613], [7.47451, 7.983117, 14.126381], [6.115345, 2.045318, 13.456694], [7.47451, 4.311058, 12.773879], [6.115345, 6.598411, 12.160859], [7.47451, 0.691023, 11.534866], [6.115345, 2.938137, 10.879181], [7.47451, 5.242457, 10.247682], [6.115345, 7.489571, 9.591996], [7.47451, 1.582182, 8.966003], [6.115345, 3.869536, 8.352984], [7.47451, 6.135276, 7.670168], [6.115345, 0.197477, 7.000481], [7.47451, 2.534996, 6.451249], [6.115345, 4.710563, 5.832708]]}, "relaxed_by_dft_angstrom": {"symbols": ["Ir", "Ir", "Ir", "Ir", "Ir", "Ir", "Ir", "Ir", "Ir", "Ir", "Ir", "Ir", "Ir", "Ir", "Ir", "Ir", "Ir", "Ir", "Ir", "Ir", "Ir", "Ir", "Ir", "Ir", "Ir", "Ir", "Ir", "Ir", "Ir", "Ir", "Ir", "Ir", "Ir", "Ir", "Ir", "Ir", "Ir", "Ir", "Ir", "Ir", "Ir", "Ir", "Ir", "Ir", "Ir", "Ir", "Ir", "Ir", "Ir", "Ir", "Ir", "Ir", "Ir", "Ir", "Ir", "Ir", "Ir", "Ir", "Ir", "Ir", "Ir", "Ir", "Ir", "Ir", "Ir", "Ir", "Ir", "Ir", "Ir", "Ir", "Ir", "Ir", "Ir", "Ir", "Ir", "Ir", "Ir", "Ir", "Ir", "Ir", "Ir", "Ir", "Ir", "Ir", "Ir", "Ir", "Ir", "Ir", "Ir", "Ir", "Ir", "Ir", "Ir", "Ir", "Ir", "Ir"], "cell": [[8.154992, 0.0, 0.0], [0.0, 8.154992, 0.0], [0.0, 0.0, 21.099792]], "positions": [[0.678684, 7.545888, 16.38492], [2.037849, 1.570684, 17.001406], [0.678684, 3.912919, 17.555837], [2.037849, 6.133328, 18.237597], [0.678684, 0.245421, 18.905398], [2.037849, 2.519576, 19.513213], [0.678684, 4.77002, 20.144828], [2.037849, 7.016906, 20.796733], [0.678684, 1.163688, 0.330129], [2.037849, 3.410573, 0.982035], [0.678684, 5.661018, 1.613649], [2.037849, 7.935173, 2.221464], [0.678684, 2.047265, 2.889265], [2.037849, 4.267675, 3.571025], [0.678684, 6.609909, 4.125457], [2.037849, 0.634706, 4.741943], [2.037849, 3.468392, 15.291839], [0.678684, 5.64818, 14.675353], [2.037849, 7.990415, 14.120921], [0.678684, 2.055832, 13.439161], [2.037849, 4.322917, 12.77136], [0.678684, 6.597072, 12.163545], [2.037849, 0.692524, 11.531931], [0.678684, 2.93941, 10.880025], [2.037849, 5.241184, 10.246837], [0.678684, 7.488069, 9.594932], [2.037849, 1.583522, 8.963317], [0.678684, 3.857677, 8.355502], [2.037849, 6.124761, 7.687701], [0.678684, 0.190179, 7.005941], [2.037849, 2.532413, 6.45151], [0.678684, 4.712202, 5.835024], [3.397014, 7.545888, 16.38492], [4.75618, 1.570684, 17.001406], [3.397014, 3.912919, 17.555837], [4.75618, 6.133328, 18.237597], [3.397014, 0.245421, 18.905398], [4.75618, 2.519576, 19.513213], [3.397014, 4.77002, 20.144828], [4.75618, 7.016906, 20.796733], [3.397014, 1.163688, 0.330129], [4.75618, 3.410573, 0.982035], [3.397014, 5.661018, 1.613649], [4.75618, 7.935173, 2.221464], [3.397014, 2.047265, 2.889265], [4.75618, 4.267675, 3.571025], [3.397014, 6.609909, 4.125457], [4.75618, 0.634706, 4.741943], [4.75618, 3.468392, 15.291839], [3.397014, 5.64818, 14.675353], [4.75618, 7.990415, 14.120921], [3.397014, 2.055832, 13.439161], [4.75618, 4.322917, 12.77136], [3.397014, 6.597072, 12.163545], [4.75618, 0.692524, 11.531931], [3.397014, 2.93941, 10.880025], [4.75618, 5.241184, 10.246837], [3.397014, 7.488069, 9.594932], [4.75618, 1.583522, 8.963317], [3.397014, 3.857677, 8.355502], [4.75618, 6.124761, 7.687701], [3.397014, 0.190179, 7.005941], [4.75618, 2.532413, 6.45151], [3.397014, 4.712202, 5.835024], [6.115345, 7.545888, 16.38492], [7.47451, 1.570684, 17.001406], [6.115345, 3.912919, 17.555837], [7.47451, 6.133328, 18.237597], [6.115345, 0.245421, 18.905398], [7.47451, 2.519576, 19.513213], [6.115345, 4.77002, 20.144828], [7.47451, 7.016906, 20.796733], [6.115345, 1.163688, 0.330129], [7.47451, 3.410573, 0.982035], [6.115345, 5.661018, 1.613649], [7.47451, 7.935173, 2.221464], [6.115345, 2.047265, 2.889265], [7.47451, 4.267675, 3.571025], [6.115345, 6.609909, 4.125457], [7.47451, 0.634706, 4.741943], [7.47451, 3.468392, 15.291839], [6.115345, 5.64818, 14.675353], [7.47451, 7.990415, 14.120921], [6.115345, 2.055832, 13.439161], [7.47451, 4.322917, 12.77136], [6.115345, 6.597072, 12.163545], [7.47451, 0.692524, 11.531931], [6.115345, 2.93941, 10.880025], [7.47451, 5.241184, 10.246837], [6.115345, 7.488069, 9.594932], [7.47451, 1.583522, 8.963317], [6.115345, 3.857677, 8.355502], [7.47451, 6.124761, 7.687701], [6.115345, 0.190179, 7.005941], [7.47451, 2.532413, 6.45151], [6.115345, 4.712202, 5.835024]]}}, {"cell": "Σ9(221) tilt boundary with one Rh", "site": "in place of one Ir, 0.0 Å from site 2, with like sites only 2.72 Å apart, 10 neighbours at 2.55–2.76 Å and the next at 3.34", "energy_from_the_grain_eV": -0.059, "k_mesh": [4, 4, 2], "energy_eV": -1141532.7331071342, "stress_GPa": [[1.9699, -0.0, -0.0], [-0.0, 0.3252, -0.0698], [-0.0, -0.0698, -0.346]], "total_site_moment_bohr_magnetons": 0.0, "start_made_by": "relaxation in the learned potential PET-OMat", "start_angstrom": {"symbols": ["Ir", "Ir", "Ir", "Ir", "Ir", "Ir", "Ir", "Ir", "Ir", "Ir", "Ir", "Ir", "Ir", "Ir", "Ir", "Ir", "Ir", "Ir", "Ir", "Ir", "Ir", "Ir", "Ir", "Ir", "Ir", "Ir", "Ir", "Ir", "Ir", "Ir", "Ir", "Ir", "Ir", "Ir", "Ir", "Ir", "Ir", "Ir", "Ir", "Ir", "Ir", "Ir", "Ir", "Ir", "Ir", "Ir", "Ir", "Ir", "Ir", "Ir", "Ir", "Ir", "Ir", "Ir", "Ir", "Ir", "Ir", "Ir", "Ir", "Ir", "Ir", "Ir", "Ir", "Ir", "Ir", "Ir", "Ir", "Ir", "Ir", "Ir", "Ir", "Ir", "Ir", "Ir", "Ir", "Ir", "Ir", "Ir", "Ir", "Ir", "Ir", "Rh", "Ir", "Ir", "Ir", "Ir", "Ir", "Ir", "Ir", "Ir", "Ir", "Ir", "Ir", "Ir", "Ir", "Ir"], "cell": [[8.154992, 0.0, 0.0], [0.0, 8.154992, 0.0], [0.0, 0.0, 21.099792]], "positions": [[0.676392, 7.551902, 16.384919], [2.038793, 1.574788, 17.008217], [0.678121, 3.920823, 17.554889], [2.038793, 6.14189, 18.240959], [0.680073, 0.249715, 18.909131], [2.038793, 2.526992, 19.515885], [0.678883, 4.777214, 20.146295], [2.038793, 7.022289, 20.800859], [0.679716, 1.169848, 0.333797], [2.038793, 3.417273, 0.98478], [0.679434, 5.667031, 1.617053], [2.038793, 7.940687, 2.225324], [0.679704, 2.054, 2.893376], [2.038793, 4.273218, 3.575047], [0.679605, 6.615153, 4.130551], [2.038793, 0.640644, 4.746434], [2.038793, 3.464705, 15.294871], [0.684131, 5.644546, 14.681944], [2.038793, 7.986889, 14.123657], [0.67875, 2.054243, 13.446501], [2.038793, 4.321026, 12.777974], [0.674843, 6.59654, 12.174397], [2.038793, 0.692506, 11.537534], [0.67759, 2.942632, 10.888116], [2.038793, 5.243154, 10.253876], [0.679961, 7.48954, 9.600787], [2.038793, 1.588322, 8.974321], [0.679542, 3.859353, 8.361078], [2.038793, 6.126622, 7.694564], [0.679986, 0.192112, 7.011359], [2.038793, 2.534261, 6.459301], [0.679877, 4.714133, 5.839731], [3.401194, 7.551902, 16.384919], [4.75461, 1.578631, 17.008966], [3.399466, 3.920823, 17.554889], [4.759835, 6.141835, 18.235544], [3.397513, 0.249715, 18.909131], [4.756502, 2.526938, 19.517762], [3.398704, 4.777214, 20.146295], [4.757545, 7.022646, 20.799938], [3.39787, 1.169848, 0.333797], [4.757084, 3.41704, 0.985508], [3.398152, 5.667031, 1.617053], [4.757236, 7.940636, 2.225209], [3.397882, 2.054, 2.893376], [4.756976, 4.272671, 3.575789], [3.397981, 6.615153, 4.130551], [4.75735, 0.640262, 4.746345], [4.76243, 3.466698, 15.293952], [3.393455, 5.644546, 14.681944], [4.757902, 7.989642, 14.123042], [3.398836, 2.054243, 13.446501], [4.757814, 4.324843, 12.779603], [3.402743, 6.59654, 12.174397], [4.757633, 0.692513, 11.538305], [3.399996, 2.942632, 10.888116], [4.757793, 5.242846, 10.254491], [3.397625, 7.48954, 9.600787], [4.756917, 1.585584, 8.968387], [3.398044, 3.859353, 8.361078], [4.757039, 6.126231, 7.693757], [3.3976, 0.192112, 7.011359], [4.756992, 2.535249, 6.457682], [3.397709, 4.714133, 5.839731], [6.116289, 7.571035, 16.384539], [7.477968, 1.578631, 17.008966], [6.116289, 3.921541, 17.551965], [7.472743, 6.141835, 18.235544], [6.116289, 0.254147, 18.908731], [7.476076, 2.526938, 19.517762], [6.116289, 4.776792, 20.146389], [7.475034, 7.022646, 20.799938], [6.116289, 1.170034, 0.333372], [7.475494, 3.41704, 0.985508], [6.116289, 5.66681, 1.617143], [7.475342, 7.940636, 2.225209], [6.116289, 2.053757, 2.894139], [7.475602, 4.272671, 3.575789], [6.116289, 6.614863, 4.129969], [7.475229, 0.640262, 4.746345], [7.470148, 3.466698, 15.293952], [6.116289, 5.655219, 14.705344], [7.474676, 7.989642, 14.123042], [6.116289, 2.06192, 13.443412], [7.474764, 4.324843, 12.779603], [6.116289, 6.595976, 12.169126], [7.474945, 0.692513, 11.538305], [6.116289, 2.942138, 10.887977], [7.474786, 5.242846, 10.254491], [6.116289, 7.489543, 9.600636], [7.475661, 1.585584, 8.968387], [6.116289, 3.859454, 8.36131], [7.475539, 6.126231, 7.693757], [6.116289, 0.193478, 7.014592], [7.475586, 2.535249, 6.457682], [6.116289, 4.714468, 5.839512]]}, "relaxed_by_dft_angstrom": {"symbols": ["Ir", "Ir", "Ir", "Ir", "Ir", "Ir", "Ir", "Ir", "Ir", "Ir", "Ir", "Ir", "Ir", "Ir", "Ir", "Ir", "Ir", "Ir", "Ir", "Ir", "Ir", "Ir", "Ir", "Ir", "Ir", "Ir", "Ir", "Ir", "Ir", "Ir", "Ir", "Ir", "Ir", "Ir", "Ir", "Ir", "Ir", "Ir", "Ir", "Ir", "Ir", "Ir", "Ir", "Ir", "Ir", "Ir", "Ir", "Ir", "Ir", "Ir", "Ir", "Ir", "Ir", "Ir", "Ir", "Ir", "Ir", "Ir", "Ir", "Ir", "Ir", "Ir", "Ir", "Ir", "Ir", "Ir", "Ir", "Ir", "Ir", "Ir", "Ir", "Ir", "Ir", "Ir", "Ir", "Ir", "Ir", "Ir", "Ir", "Ir", "Ir", "Rh", "Ir", "Ir", "Ir", "Ir", "Ir", "Ir", "Ir", "Ir", "Ir", "Ir", "Ir", "Ir", "Ir", "Ir"], "cell": [[8.154992, 0.0, 0.0], [0.0, 8.154992, 0.0], [0.0, 0.0, 21.099792]], "positions": [[0.676027, 7.552741, 16.384585], [2.038793, 1.575684, 17.007934], [0.677996, 3.921934, 17.553726], [2.038793, 6.139952, 18.238944], [0.680626, 0.2493, 18.909681], [2.038793, 2.527753, 19.515542], [0.678975, 4.777551, 20.14615], [2.038793, 7.02283, 20.800144], [0.680078, 1.170544, 0.33309], [2.038793, 3.417529, 0.985013], [0.679367, 5.66735, 1.616386], [2.038793, 7.942727, 2.225814], [0.679852, 2.054809, 2.894552], [2.038793, 4.274923, 3.574496], [0.679652, 6.61478, 4.12951], [2.038793, 0.639838, 4.746956], [2.038793, 3.46499, 15.296094], [0.682602, 5.641936, 14.683692], [2.038793, 7.986146, 14.125156], [0.678996, 2.052949, 13.447349], [2.038793, 4.319467, 12.779259], [0.674512, 6.595425, 12.175584], [2.038793, 0.691449, 11.540395], [0.678063, 2.94229, 10.887377], [2.038793, 5.242877, 10.253883], [0.680303, 7.489304, 9.601827], [2.038793, 1.587815, 8.975575], [0.679779, 3.860627, 8.360949], [2.038793, 6.127994, 7.692867], [0.680015, 0.190747, 7.009592], [2.038793, 2.533881, 6.460061], [0.679784, 4.713831, 5.839433], [3.401559, 7.552741, 16.384585], [4.754509, 1.578746, 17.009487], [3.39959, 3.921934, 17.553726], [4.759008, 6.140093, 18.234496], [3.39696, 0.2493, 18.909681], [4.756533, 2.528139, 19.518408], [3.398612, 4.777551, 20.14615], [4.758051, 7.023287, 20.799416], [3.397508, 1.170544, 0.33309], [4.757042, 3.41759, 0.985669], [3.398219, 5.66735, 1.616386], [4.757121, 7.943176, 2.225473], [3.397734, 2.054809, 2.894552], [4.757118, 4.274456, 3.574633], [3.397934, 6.61478, 4.12951], [4.757345, 0.639856, 4.746615], [4.764936, 3.466964, 15.295163], [3.394984, 5.641936, 14.683692], [4.759253, 7.989152, 14.124486], [3.39859, 2.052949, 13.447349], [4.757691, 4.32144, 12.777099], [3.403074, 6.595425, 12.175584], [4.756986, 0.692292, 11.538887], [3.399523, 2.94229, 10.887377], [4.758015, 5.243369, 10.254107], [3.397283, 7.489304, 9.601827], [4.756486, 1.5842, 8.968775], [3.397807, 3.860627, 8.360949], [4.756737, 6.127128, 7.691545], [3.397571, 0.190747, 7.009592], [4.757225, 2.534633, 6.459819], [3.397802, 4.713831, 5.839433], [6.116289, 7.569887, 16.384296], [7.478069, 1.578746, 17.009487], [6.116289, 3.92289, 17.553726], [7.47357, 6.140093, 18.234496], [6.116289, 0.255313, 18.907344], [7.476046, 2.528139, 19.518408], [6.116289, 4.777045, 20.147335], [7.474527, 7.023287, 20.799416], [6.116289, 1.170656, 0.333002], [7.475536, 3.41759, 0.985669], [6.116289, 5.667215, 1.616868], [7.475457, 7.943176, 2.225473], [6.116289, 2.054335, 2.895497], [7.47546, 4.274456, 3.574633], [6.116289, 6.614303, 4.128343], [7.475233, 0.639856, 4.746615], [7.467642, 3.466964, 15.295163], [6.116289, 5.656588, 14.702809], [7.473325, 7.989152, 14.124486], [6.116289, 2.060072, 13.445728], [7.474887, 4.32144, 12.777099], [6.116289, 6.59723, 12.165527], [7.475592, 0.692292, 11.538887], [6.116289, 2.939543, 10.887328], [7.474563, 5.243369, 10.254107], [6.116289, 7.48993, 9.600789], [7.476092, 1.5842, 8.968775], [6.116289, 3.861252, 8.362154], [7.475841, 6.127128, 7.691545], [6.116289, 0.194324, 7.014258], [7.475353, 2.534633, 6.459819], [6.116289, 4.714829, 5.839904]]}}, {"cell": "Σ9(221) tilt boundary with one Rh", "site": "in place of one Ir, 0.0 Å from site 5, with like sites only 2.72 Å apart, 12 neighbours at 2.66–2.73 Å and the next at 3.80", "energy_from_the_grain_eV": -0.033, "k_mesh": [4, 4, 2], "energy_eV": -1141532.7064960818, "stress_GPa": [[1.9703, -0.0, -0.0], [-0.0, 0.438, 0.0029], [-0.0, 0.0029, -0.4196]], "total_site_moment_bohr_magnetons": 0.0, "start_made_by": "relaxation in the learned potential PET-OMat", "start_angstrom": {"symbols": ["Ir", "Ir", "Ir", "Ir", "Ir", "Ir", "Ir", "Ir", "Ir", "Ir", "Ir", "Ir", "Ir", "Ir", "Ir", "Ir", "Ir", "Ir", "Ir", "Ir", "Ir", "Ir", "Ir", "Ir", "Ir", "Ir", "Ir", "Ir", "Ir", "Ir", "Ir", "Ir", "Ir", "Ir", "Ir", "Ir", "Ir", "Ir", "Ir", "Ir", "Ir", "Ir", "Ir", "Ir", "Ir", "Ir", "Ir", "Ir", "Ir", "Ir", "Ir", "Ir", "Ir", "Ir", "Ir", "Ir", "Ir", "Ir", "Ir", "Ir", "Ir", "Ir", "Ir", "Ir", "Ir", "Ir", "Ir", "Ir", "Ir", "Ir", "Ir", "Ir", "Ir", "Ir", "Ir", "Rh", "Ir", "Ir", "Ir", "Ir", "Ir", "Ir", "Ir", "Ir", "Ir", "Ir", "Ir", "Ir", "Ir", "Ir", "Ir", "Ir", "Ir", "Ir", "Ir", "Ir"], "cell": [[8.154992, 0.0, 0.0], [0.0, 8.154992, 0.0], [0.0, 0.0, 21.099792]], "positions": [[0.679349, 7.549267, 16.390411], [2.038965, 1.57422, 17.007708], [0.679367, 3.916698, 17.560971], [2.039188, 6.138034, 18.24417], [0.67963, 0.248659, 18.912192], [2.037599, 2.522059, 19.520933], [0.679271, 4.774265, 20.151253], [2.034376, 7.02108, 20.806854], [0.681498, 1.169097, 0.334823], [2.037692, 3.41711, 0.987914], [0.67972, 5.663904, 1.62104], [2.043138, 7.937798, 2.227183], [0.678837, 2.052492, 2.896692], [2.038813, 4.268216, 3.576584], [0.66934, 6.617935, 4.130423], [2.035455, 0.637377, 4.743865], [2.039251, 3.472274, 15.297496], [0.679689, 5.652329, 14.679919], [2.03885, 7.993901, 14.125711], [0.679585, 2.059362, 13.444023], [2.038806, 4.326263, 12.776059], [0.679585, 6.601017, 12.16768], [2.038761, 0.69641, 11.535527], [0.679539, 2.943332, 10.884406], [2.038772, 5.244824, 10.25121], [0.679674, 7.491894, 9.598326], [2.038844, 1.587311, 8.966778], [0.679201, 3.861089, 8.358309], [2.03891, 6.128179, 7.692253], [0.678829, 0.194042, 7.008705], [2.038688, 2.535306, 6.455307], [0.680479, 4.716822, 5.837627], [3.397958, 7.549216, 16.390787], [4.756951, 1.57422, 17.007708], [3.397958, 3.914549, 17.565636], [4.756729, 6.138034, 18.24417], [3.397958, 0.248484, 18.912553], [4.758318, 2.522059, 19.520933], [3.397958, 4.775338, 20.150062], [4.761541, 7.02108, 20.806854], [3.397958, 1.171154, 0.338749], [4.758225, 3.41711, 0.987914], [3.397958, 5.666271, 1.620701], [4.752779, 7.937798, 2.227183], [3.397958, 2.051121, 2.894217], [4.757104, 4.268216, 3.576584], [3.397958, 6.611735, 4.131048], [4.760462, 0.637377, 4.743865], [4.756666, 3.472274, 15.297496], [3.397958, 5.652877, 14.679436], [4.757067, 7.993901, 14.125711], [3.397958, 2.059437, 13.444311], [4.757111, 4.326263, 12.776059], [3.397958, 6.601232, 12.167544], [4.757155, 0.69641, 11.535527], [3.397958, 2.943222, 10.884667], [4.757144, 5.244824, 10.25121], [3.397958, 7.491919, 9.597829], [4.757073, 1.587311, 8.966778], [3.397958, 3.860753, 8.35912], [4.757007, 6.128179, 7.692253], [3.397958, 0.193653, 7.00771], [4.757229, 2.535306, 6.455307], [3.397958, 4.714861, 5.839288], [6.116568, 7.549267, 16.390411], [7.475454, 1.573971, 17.007388], [6.11655, 3.916698, 17.560971], [7.475454, 6.139271, 18.247886], [6.116286, 0.248659, 18.912192], [7.475454, 2.523408, 19.518914], [6.116646, 4.774265, 20.151253], [7.475454, 7.02071, 20.803983], [6.114419, 1.169097, 0.334823], [7.475454, 3.409641, 0.98868], [6.116196, 5.663904, 1.62104], [7.475454, 7.942163, 2.220208], [6.117079, 2.052492, 2.896692], [7.475454, 4.275846, 3.572432], [6.126577, 6.617935, 4.130423], [7.475454, 0.641485, 4.734207], [7.475454, 3.472146, 15.296901], [6.116228, 5.652329, 14.679919], [7.475454, 7.993548, 14.125312], [6.116332, 2.059362, 13.444023], [7.475454, 4.32622, 12.775789], [6.116331, 6.601017, 12.16768], [7.475454, 0.696605, 11.535498], [6.116378, 2.943332, 10.884406], [7.475454, 5.244715, 10.250879], [6.116243, 7.491894, 9.598326], [7.475454, 1.587264, 8.965754], [6.116716, 3.861089, 8.358309], [7.475454, 6.128102, 7.691942], [6.117088, 0.194042, 7.008705], [7.475454, 2.536489, 6.454045], [6.115438, 4.716822, 5.837627]]}, "relaxed_by_dft_angstrom": {"symbols": ["Ir", "Ir", "Ir", "Ir", "Ir", "Ir", "Ir", "Ir", "Ir", "Ir", "Ir", "Ir", "Ir", "Ir", "Ir", "Ir", "Ir", "Ir", "Ir", "Ir", "Ir", "Ir", "Ir", "Ir", "Ir", "Ir", "Ir", "Ir", "Ir", "Ir", "Ir", "Ir", "Ir", "Ir", "Ir", "Ir", "Ir", "Ir", "Ir", "Ir", "Ir", "Ir", "Ir", "Ir", "Ir", "Ir", "Ir", "Ir", "Ir", "Ir", "Ir", "Ir", "Ir", "Ir", "Ir", "Ir", "Ir", "Ir", "Ir", "Ir", "Ir", "Ir", "Ir", "Ir", "Ir", "Ir", "Ir", "Ir", "Ir", "Ir", "Ir", "Ir", "Ir", "Ir", "Ir", "Rh", "Ir", "Ir", "Ir", "Ir", "Ir", "Ir", "Ir", "Ir", "Ir", "Ir", "Ir", "Ir", "Ir", "Ir", "Ir", "Ir", "Ir", "Ir", "Ir", "Ir"], "cell": [[8.154992, 0.0, 0.0], [0.0, 8.154992, 0.0], [0.0, 0.0, 21.099792]], "positions": [[0.679349, 7.549267, 16.390411], [2.038965, 1.57422, 17.007708], [0.679367, 3.916698, 17.560971], [2.039188, 6.138034, 18.24417], [0.67963, 0.248659, 18.912192], [2.037599, 2.522059, 19.520933], [0.679271, 4.774265, 20.151253], [2.034376, 7.02108, 20.806854], [0.681498, 1.169097, 0.334823], [2.037692, 3.41711, 0.987914], [0.67972, 5.663904, 1.62104], [2.043138, 7.937798, 2.227183], [0.678837, 2.052492, 2.896692], [2.038813, 4.268216, 3.576584], [0.66934, 6.617935, 4.130423], [2.035455, 0.637377, 4.743865], [2.039251, 3.472274, 15.297496], [0.679689, 5.652329, 14.679919], [2.03885, 7.993901, 14.125711], [0.679585, 2.059362, 13.444023], [2.038806, 4.326263, 12.776059], [0.679585, 6.601017, 12.16768], [2.038761, 0.69641, 11.535527], [0.679539, 2.943332, 10.884406], [2.038772, 5.244824, 10.25121], [0.679674, 7.491894, 9.598326], [2.038844, 1.587311, 8.966778], [0.679201, 3.861089, 8.358309], [2.03891, 6.128179, 7.692253], [0.678829, 0.194042, 7.008705], [2.038688, 2.535306, 6.455307], [0.680479, 4.716822, 5.837627], [3.397958, 7.549216, 16.390787], [4.756951, 1.57422, 17.007708], [3.397958, 3.914549, 17.565636], [4.756729, 6.138034, 18.24417], [3.397958, 0.248484, 18.912553], [4.758318, 2.522059, 19.520933], [3.397958, 4.775338, 20.150062], [4.761541, 7.02108, 20.806854], [3.397958, 1.171154, 0.338749], [4.758225, 3.41711, 0.987914], [3.397958, 5.666271, 1.620701], [4.752779, 7.937798, 2.227183], [3.397958, 2.051121, 2.894217], [4.757104, 4.268216, 3.576584], [3.397958, 6.611735, 4.131048], [4.760462, 0.637377, 4.743865], [4.756666, 3.472274, 15.297496], [3.397958, 5.652877, 14.679436], [4.757067, 7.993901, 14.125711], [3.397958, 2.059437, 13.444311], [4.757111, 4.326263, 12.776059], [3.397958, 6.601232, 12.167544], [4.757155, 0.69641, 11.535527], [3.397958, 2.943222, 10.884667], [4.757144, 5.244824, 10.25121], [3.397958, 7.491919, 9.597829], [4.757073, 1.587311, 8.966778], [3.397958, 3.860753, 8.35912], [4.757007, 6.128179, 7.692253], [3.397958, 0.193653, 7.00771], [4.757229, 2.535306, 6.455307], [3.397958, 4.714861, 5.839288], [6.116568, 7.549267, 16.390411], [7.475454, 1.573971, 17.007388], [6.11655, 3.916698, 17.560971], [7.475454, 6.139271, 18.247886], [6.116286, 0.248659, 18.912192], [7.475454, 2.523408, 19.518914], [6.116646, 4.774265, 20.151253], [7.475454, 7.02071, 20.803983], [6.114419, 1.169097, 0.334823], [7.475454, 3.409641, 0.98868], [6.116196, 5.663904, 1.62104], [7.475454, 7.942163, 2.220208], [6.117079, 2.052492, 2.896692], [7.475454, 4.275846, 3.572432], [6.126577, 6.617935, 4.130423], [7.475454, 0.641485, 4.734207], [7.475454, 3.472146, 15.296901], [6.116228, 5.652329, 14.679919], [7.475454, 7.993548, 14.125312], [6.116332, 2.059362, 13.444023], [7.475454, 4.32622, 12.775789], [6.116331, 6.601017, 12.16768], [7.475454, 0.696605, 11.535498], [6.116378, 2.943332, 10.884406], [7.475454, 5.244715, 10.250879], [6.116243, 7.491894, 9.598326], [7.475454, 1.587264, 8.965754], [6.116716, 3.861089, 8.358309], [7.475454, 6.128102, 7.691942], [6.117088, 0.194042, 7.008705], [7.475454, 2.536489, 6.454045], [6.115438, 4.716822, 5.837627]]}}, {"cell": "Σ9(221) tilt boundary with one Rh", "site": "in place of one Ir, 0.0 Å from site 4, with like sites only 2.72 Å apart, 11 neighbours at 2.69–2.73 Å and the next at 3.79", "energy_from_the_grain_eV": 0.005, "k_mesh": [4, 4, 2], "energy_eV": -1141532.6684239595, "stress_GPa": [[1.9045, -0.0, -0.0], [-0.0, 0.3461, -0.0354], [-0.0, -0.0354, -0.3807]], "total_site_moment_bohr_magnetons": 0.0, "start_made_by": "relaxation in the learned potential PET-OMat", "start_angstrom": {"symbols": ["Ir", "Ir", "Ir", "Ir", "Ir", "Ir", "Ir", "Ir", "Ir", "Ir", "Ir", "Ir", "Ir", "Ir", "Ir", "Ir", "Ir", "Ir", "Ir", "Ir", "Ir", "Ir", "Ir", "Ir", "Ir", "Ir", "Ir", "Ir", "Rh", "Ir", "Ir", "Ir", "Ir", "Ir", "Ir", "Ir", "Ir", "Ir", "Ir", "Ir", "Ir", "Ir", "Ir", "Ir", "Ir", "Ir", "Ir", "Ir", "Ir", "Ir", "Ir", "Ir", "Ir", "Ir", "Ir", "Ir", "Ir", "Ir", "Ir", "Ir", "Ir", "Ir", "Ir", "Ir", "Ir", "Ir", "Ir", "Ir", "Ir", "Ir", "Ir", "Ir", "Ir", "Ir", "Ir", "Ir", "Ir", "Ir", "Ir", "Ir", "Ir", "Ir", "Ir", "Ir", "Ir", "Ir", "Ir", "Ir", "Ir", "Ir", "Ir", "Ir", "Ir", "Ir", "Ir", "Ir"], "cell": [[8.154992, 0.0, 0.0], [0.0, 8.154992, 0.0], [0.0, 0.0, 21.099792]], "positions": [[0.679475, 7.549734, 16.389391], [2.038793, 1.574439, 17.006362], [0.679612, 3.916146, 17.560848], [2.038793, 6.138185, 18.243252], [0.679661, 0.249096, 18.910509], [2.038793, 2.523653, 19.5187], [0.679671, 4.773982, 20.150274], [2.038793, 7.021193, 20.803389], [0.679812, 1.167452, 0.336365], [2.038793, 3.415034, 0.98859], [0.679955, 5.666272, 1.619412], [2.038793, 7.938565, 2.230377], [0.680063, 2.051676, 2.895419], [2.038793, 4.271894, 3.578802], [0.679794, 6.613625, 4.137721], [2.038793, 0.638265, 4.753669], [2.038793, 3.472934, 15.295353], [0.679462, 5.652861, 14.679847], [2.038793, 7.993678, 14.124572], [0.679384, 2.058815, 13.444311], [2.038793, 4.326578, 12.7754], [0.679621, 6.601104, 12.166503], [2.038793, 0.696003, 11.534462], [0.680229, 2.944198, 10.885107], [2.038793, 5.243531, 10.253728], [0.680316, 7.48953, 9.596439], [2.038793, 1.582686, 8.965503], [0.67954, 3.862124, 8.360353], [2.038793, 6.129481, 7.682012], [0.676149, 0.202251, 7.014557], [2.038793, 2.543666, 6.458435], [0.674798, 4.709446, 5.838455], [3.398112, 7.549734, 16.389391], [4.757073, 1.574466, 17.00631], [3.397975, 3.916146, 17.560848], [4.757161, 6.137862, 18.24294], [3.397926, 0.249096, 18.910509], [4.756975, 2.5231, 19.518813], [3.397915, 4.773982, 20.150274], [4.757056, 7.020862, 20.802499], [3.397775, 1.167452, 0.336365], [4.756756, 3.414686, 0.988195], [3.397631, 5.666272, 1.619412], [4.756518, 7.938406, 2.227334], [3.397523, 2.051676, 2.895419], [4.756137, 4.272102, 3.575729], [3.397792, 6.613625, 4.137721], [4.757562, 0.638645, 4.74625], [4.75745, 3.472349, 15.295926], [3.398124, 5.652861, 14.679847], [4.757104, 7.994137, 14.12515], [3.398203, 2.058815, 13.444311], [4.75742, 4.32713, 12.775337], [3.397965, 6.601104, 12.166503], [4.75535, 0.694487, 11.533312], [3.397358, 2.944198, 10.885107], [4.752678, 5.246561, 10.246814], [3.39727, 7.48953, 9.596439], [4.755185, 1.590517, 8.968273], [3.398046, 3.862124, 8.360353], [4.765205, 6.127405, 7.692393], [3.401437, 0.202251, 7.014557], [4.756418, 2.533368, 6.457822], [3.402788, 4.709446, 5.838455], [6.116289, 7.549326, 16.389345], [7.475506, 1.574466, 17.00631], [6.116289, 3.915862, 17.560993], [7.475417, 6.137862, 18.24294], [6.116289, 0.248907, 18.910506], [7.475603, 2.5231, 19.518813], [6.116289, 4.773713, 20.150442], [7.475522, 7.020862, 20.802499], [6.116289, 1.1675, 0.336134], [7.475823, 3.414686, 0.988195], [6.116289, 5.664564, 1.619857], [7.47606, 7.938406, 2.227334], [6.116289, 2.052635, 2.895146], [7.476441, 4.272102, 3.575729], [6.116289, 6.614, 4.130811], [7.475016, 0.638645, 4.74625], [7.475129, 3.472349, 15.295926], [6.116289, 5.652602, 14.678224], [7.475475, 7.994137, 14.12515], [6.116289, 2.058243, 13.439332], [7.475158, 4.32713, 12.775337], [6.116289, 6.600811, 12.166765], [7.477229, 0.694487, 11.533312], [6.116289, 2.943835, 10.885392], [7.4799, 5.246561, 10.246814], [6.116289, 7.495884, 9.597391], [7.477393, 1.590517, 8.968273], [6.116289, 3.861538, 8.359741], [7.467373, 6.127405, 7.692393], [6.116289, 0.193523, 7.009568], [7.47616, 2.533368, 6.457822], [6.116289, 4.711016, 5.838685]]}, "relaxed_by_dft_angstrom": {"symbols": ["Ir", "Ir", "Ir", "Ir", "Ir", "Ir", "Ir", "Ir", "Ir", "Ir", "Ir", "Ir", "Ir", "Ir", "Ir", "Ir", "Ir", "Ir", "Ir", "Ir", "Ir", "Ir", "Ir", "Ir", "Ir", "Ir", "Ir", "Ir", "Rh", "Ir", "Ir", "Ir", "Ir", "Ir", "Ir", "Ir", "Ir", "Ir", "Ir", "Ir", "Ir", "Ir", "Ir", "Ir", "Ir", "Ir", "Ir", "Ir", "Ir", "Ir", "Ir", "Ir", "Ir", "Ir", "Ir", "Ir", "Ir", "Ir", "Ir", "Ir", "Ir", "Ir", "Ir", "Ir", "Ir", "Ir", "Ir", "Ir", "Ir", "Ir", "Ir", "Ir", "Ir", "Ir", "Ir", "Ir", "Ir", "Ir", "Ir", "Ir", "Ir", "Ir", "Ir", "Ir", "Ir", "Ir", "Ir", "Ir", "Ir", "Ir", "Ir", "Ir", "Ir", "Ir", "Ir", "Ir"], "cell": [[8.154992, 0.0, 0.0], [0.0, 8.154992, 0.0], [0.0, 0.0, 21.099792]], "positions": [[0.679749, 7.549945, 16.389929], [2.038793, 1.574355, 17.007464], [0.679085, 3.916804, 17.559394], [2.038793, 6.135612, 18.241873], [0.679939, 0.24756, 18.910961], [2.038793, 2.523679, 19.519156], [0.679633, 4.773009, 20.150236], [2.038793, 7.020057, 20.803859], [0.67979, 1.167087, 0.336157], [2.038793, 3.414051, 0.989041], [0.680261, 5.664702, 1.620015], [2.038793, 7.939997, 2.230062], [0.67984, 2.050529, 2.897586], [2.038793, 4.26934, 3.579615], [0.679426, 6.611208, 4.134773], [2.038793, 0.634512, 4.754169], [2.038793, 3.472757, 15.295796], [0.679018, 5.652079, 14.68009], [2.038793, 7.99264, 14.1242], [0.678846, 2.057781, 13.445435], [2.038793, 4.325323, 12.77744], [0.679891, 6.60144, 12.16604], [2.038793, 0.697475, 11.534982], [0.680492, 2.945118, 10.883627], [2.038793, 5.243562, 10.255452], [0.680466, 7.490098, 9.595931], [2.038793, 1.582876, 8.965005], [0.67999, 3.865642, 8.359478], [2.038793, 6.132597, 7.676985], [0.676487, 0.205533, 7.015517], [2.038793, 2.544817, 6.456857], [0.675409, 4.712222, 5.839292], [3.397837, 7.549945, 16.389929], [4.756861, 1.574933, 17.007703], [3.398501, 3.916804, 17.559394], [4.757217, 6.135568, 18.241447], [3.397647, 0.24756, 18.910961], [4.756801, 2.522707, 19.519568], [3.397954, 4.773009, 20.150236], [4.75712, 7.01965, 20.802725], [3.397796, 1.167087, 0.336157], [4.756655, 3.413627, 0.988724], [3.397326, 5.664702, 1.620015], [4.756635, 7.939583, 2.227346], [3.397746, 2.050529, 2.897586], [4.756393, 4.270553, 3.576607], [3.398161, 6.611208, 4.134773], [4.756226, 0.635765, 4.748102], [4.757889, 3.472087, 15.295799], [3.398568, 5.652079, 14.68009], [4.756988, 7.994675, 14.126347], [3.39874, 2.057781, 13.445435], [4.757337, 4.326926, 12.774759], [3.397695, 6.60144, 12.16604], [4.755133, 0.694884, 11.534461], [3.397094, 2.945118, 10.883627], [4.752699, 5.247756, 10.246132], [3.397121, 7.490098, 9.595931], [4.755688, 1.591156, 8.969373], [3.397596, 3.865642, 8.359478], [4.768155, 6.131256, 7.689924], [3.401099, 0.205533, 7.015517], [4.755466, 2.534638, 6.457569], [3.402177, 4.712222, 5.839292], [6.116289, 7.549599, 16.389481], [7.475718, 1.574933, 17.007703], [6.116289, 3.916308, 17.560721], [7.475361, 6.135568, 18.241447], [6.116289, 0.247433, 18.910583], [7.475777, 2.522707, 19.519568], [6.116289, 4.773113, 20.150833], [7.475458, 7.01965, 20.802725], [6.116289, 1.16708, 0.335667], [7.475924, 3.413627, 0.988724], [6.116289, 5.662824, 1.620918], [7.475943, 7.939583, 2.227346], [6.116289, 2.050657, 2.896381], [7.476186, 4.270553, 3.576607], [6.116289, 6.613752, 4.13046], [7.476352, 0.635765, 4.748102], [7.474689, 3.472087, 15.295799], [6.116289, 5.652286, 14.67709], [7.47559, 7.994675, 14.126347], [6.116289, 2.057028, 13.440979], [7.475241, 4.326926, 12.774759], [6.116289, 6.601255, 12.165639], [7.477445, 0.694884, 11.534461], [6.116289, 2.94494, 10.884052], [7.479879, 5.247756, 10.246132], [6.116289, 7.497881, 9.597639], [7.47689, 1.591156, 8.969373], [6.116289, 3.863813, 8.357863], [7.464423, 6.131256, 7.689924], [6.116289, 0.193977, 7.007783], [7.477112, 2.534638, 6.457569], [6.116289, 4.713897, 5.838019]]}}, {"cell": "clean Σ5(100) twist boundary", "k_mesh": [4, 4, 2], "energy_eV": -1194859.4701847893, "stress_GPa": [[1.1588, 0.0, -0.0], [0.0, 1.1588, -0.0], [-0.0, -0.0, -0.0754]], "total_site_moment_bohr_magnetons": 0.0, "start_made_by": "relaxation in the learned potential PET-OMat", "start_angstrom": {"symbols": ["Ir", "Ir", "Ir", "Ir", "Ir", "Ir", "Ir", "Ir", "Ir", "Ir", "Ir", "Ir", "Ir", "Ir", "Ir", "Ir", "Ir", "Ir", "Ir", "Ir", "Ir", "Ir", "Ir", "Ir", "Ir", "Ir", "Ir", "Ir", "Ir", "Ir", "Ir", "Ir", "Ir", "Ir", "Ir", "Ir", "Ir", "Ir", "Ir", "Ir", "Ir", "Ir", "Ir", "Ir", "Ir", "Ir", "Ir", "Ir", "Ir", "Ir", "Ir", "Ir", "Ir", "Ir", "Ir", "Ir", "Ir", "Ir", "Ir", "Ir", "Ir", "Ir", "Ir", "Ir", "Ir", "Ir", "Ir", "Ir", "Ir", "Ir", "Ir", "Ir", "Ir", "Ir", "Ir", "Ir", "Ir", "Ir", "Ir", "Ir", "Ir", "Ir", "Ir", "Ir", "Ir", "Ir", "Ir", "Ir", "Ir", "Ir", "Ir", "Ir", "Ir", "Ir", "Ir", "Ir", "Ir", "Ir", "Ir", "Ir"], "cell": [[8.154992, -2.718331, 0.0], [2.718331, 8.154992, 0.0], [0.0, 0.0, 19.742347]], "positions": [[7.869283, 2.595822, 15.988412], [2.447901, 2.577723, 15.988412], [2.449311, 5.312743, 15.67118], [10.605713, 5.329432, 15.988412], [7.902661, -0.125328, 15.988412], [9.24627, 3.935602, 17.812352], [3.807344, 3.971553, 17.812352], [6.508831, 1.234114, 17.812352], [1.090146, 1.235247, 17.849702], [9.263113, 1.236379, 17.812352], [10.581943, 5.308382, 0.010557], [7.881611, -0.101558, 0.010557], [7.890333, 2.572052, 0.010557], [2.471671, 2.598773, 0.010557], [2.449311, 5.312743, 0.010557], [1.090146, 1.235247, 1.913758], [9.263113, 1.236379, 1.951109], [9.24627, 3.935602, 1.951109], [3.807344, 3.971553, 1.951109], [6.508831, 1.234114, 1.951109], [2.447901, 2.577723, 3.775049], [2.449311, 5.312743, 4.09228], [5.169051, 2.611102, 3.775049], [7.902661, -0.125328, 3.775049], [7.869283, 2.595822, 3.775049], [8.715669, 2.313693, 13.646222], [2.73003, 3.424109, 13.646222], [10.323584, 4.483046, 13.646222], [7.056275, 0.1568, 13.646222], [1.090146, 1.235247, 13.963454], [2.449311, 5.312743, 11.784931], [4.635667, 3.695446, 11.822282], [6.784939, 2.062438, 11.822282], [8.987006, 0.408056, 11.822282], [8.417947, 4.211709, 11.822282], [7.087378, 0.163186, 9.88173], [1.090146, 1.235247, 9.88173], [8.684567, 2.307308, 9.88173], [2.736415, 3.393007, 9.88173], [10.317198, 4.514148, 9.88173], [8.987006, 0.408056, 7.941179], [2.981285, 1.493379, 7.941179], [2.449311, 5.312743, 7.978529], [4.635667, 3.695446, 7.941179], [6.784939, 2.062438, 7.941179], [2.73003, 3.424109, 6.117239], [10.323584, 4.483046, 6.117239], [7.056275, 0.1568, 6.117239], [1.090146, 1.235247, 5.800007], [8.715669, 2.313693, 6.117239], [2.432621, -0.122508, 15.988412], [7.884562, 5.296053, 15.988412], [5.167641, -0.123918, 15.67118], [5.169051, 2.611102, 15.988412], [5.184331, 5.311333, 15.988412], [3.809609, 1.217271, 17.812352], [6.525674, -1.465108, 17.812352], [3.7905, 6.670776, 17.812352], [6.526807, 3.953578, 17.849702], [6.544783, 6.673041, 17.812352], [5.145281, 2.590051, 0.010557], [5.163281, 5.335103, 0.010557], [2.453672, -0.146278, 0.010557], [7.908332, 5.317104, 0.010557], [5.167641, -0.123918, 0.010557], [6.526807, 3.953578, 1.913758], [6.544783, 6.673041, 1.951109], [3.809609, 1.217271, 1.951109], [6.525674, -1.465108, 1.951109], [3.7905, 6.670776, 1.951109], [7.884562, 5.296053, 3.775049], [5.167641, -0.123918, 4.09228], [10.605713, 5.329432, 3.775049], [5.184331, 5.311333, 3.775049], [2.432621, -0.122508, 3.775049], [3.279008, -0.404637, 13.646222], [8.166691, 6.14244, 13.646222], [4.886923, 1.764716, 13.646222], [4.337945, 5.593462, 13.646222], [6.526807, 3.953578, 13.963454], [5.167641, -0.123918, 11.784931], [7.353997, -1.741215, 11.822282], [4.066608, 7.499099, 11.822282], [6.268675, 5.844717, 11.822282], [2.981285, 1.493379, 11.822282], [4.369047, 5.599847, 9.88173], [6.526807, 3.953578, 9.88173], [3.247905, -0.411023, 9.88173], [8.173077, 6.111337, 9.88173], [4.880537, 1.795818, 9.88173], [6.268675, 5.844717, 7.941179], [8.417947, 4.211709, 7.941179], [5.167641, -0.123918, 7.978529], [7.353997, -1.741215, 7.941179], [4.066608, 7.499099, 7.941179], [8.166691, 6.14244, 6.117239], [4.886923, 1.764716, 6.117239], [4.337945, 5.593462, 6.117239], [6.526807, 3.953578, 5.800007], [3.279008, -0.404637, 6.117239]]}, "relaxed_by_dft_angstrom": {"symbols": ["Ir", "Ir", "Ir", "Ir", "Ir", "Ir", "Ir", "Ir", "Ir", "Ir", "Ir", "Ir", "Ir", "Ir", "Ir", "Ir", "Ir", "Ir", "Ir", "Ir", "Ir", "Ir", "Ir", "Ir", "Ir", "Ir", "Ir", "Ir", "Ir", "Ir", "Ir", "Ir", "Ir", "Ir", "Ir", "Ir", "Ir", "Ir", "Ir", "Ir", "Ir", "Ir", "Ir", "Ir", "Ir", "Ir", "Ir", "Ir", "Ir", "Ir", "Ir", "Ir", "Ir", "Ir", "Ir", "Ir", "Ir", "Ir", "Ir", "Ir", "Ir", "Ir", "Ir", "Ir", "Ir", "Ir", "Ir", "Ir", "Ir", "Ir", "Ir", "Ir", "Ir", "Ir", "Ir", "Ir", "Ir", "Ir", "Ir", "Ir", "Ir", "Ir", "Ir", "Ir", "Ir", "Ir", "Ir", "Ir", "Ir", "Ir", "Ir", "Ir", "Ir", "Ir", "Ir", "Ir", "Ir", "Ir", "Ir", "Ir"], "cell": [[8.154992, -2.718331, 0.0], [2.718331, 8.154992, 0.0], [0.0, 0.0, 19.742347]], "positions": [[7.865153, 2.603709, 15.983726], [2.440014, 2.573593, 15.983726], [2.449311, 5.312743, 15.682297], [10.6136, 5.333562, 15.983726], [7.906791, -0.133215, 15.983726], [9.245065, 3.939714, 17.816156], [3.808549, 3.967441, 17.816156], [6.512943, 1.235319, 17.816156], [1.090145, 1.235247, 17.852716], [9.259001, 1.235174, 17.816156], [10.582597, 5.306765, 0.010557], [7.879994, -0.102212, 0.010557], [7.89195, 2.572706, 0.010557], [2.471017, 2.60039, 0.010557], [2.449311, 5.312743, 0.010557], [1.090145, 1.235247, 1.910745], [9.259001, 1.235174, 1.947305], [9.245065, 3.939714, 1.947305], [3.808549, 3.967441, 1.947305], [6.512943, 1.235319, 1.947305], [2.440014, 2.573593, 3.779735], [2.449311, 5.312743, 4.081163], [5.176938, 2.615231, 3.779735], [7.906791, -0.133215, 3.779735], [7.865153, 2.603709, 3.779735], [8.723705, 2.317525, 13.650908], [2.726198, 3.432145, 13.650908], [10.327416, 4.47501, 13.650908], [7.04824, 0.152968, 13.650908], [1.090145, 1.235247, 13.952337], [2.449311, 5.312743, 11.781919], [4.632236, 3.692879, 11.818478], [6.787506, 2.059006, 11.818478], [8.984439, 0.411487, 11.818478], [8.421378, 4.214276, 11.818478], [7.088279, 0.161693, 9.88173], [1.090145, 1.235247, 9.88173], [8.683665, 2.308801, 9.88173], [2.734922, 3.392105, 9.88173], [10.318692, 4.51505, 9.88173], [8.984439, 0.411487, 7.944983], [2.984717, 1.495946, 7.944983], [2.449311, 5.312743, 7.981542], [4.632236, 3.692879, 7.944983], [6.787506, 2.059006, 7.944983], [2.726198, 3.432145, 6.112553], [10.327416, 4.47501, 6.112553], [7.04824, 0.152968, 6.112553], [1.090145, 1.235247, 5.811124], [8.723705, 2.317525, 6.112553], [2.428492, -0.114621, 15.983726], [7.876675, 5.291924, 15.983726], [5.167641, -0.123918, 15.682297], [5.176938, 2.615231, 15.983726], [5.188461, 5.303446, 15.983726], [3.808404, 1.221383, 17.816156], [6.526879, -1.46922, 17.816156], [3.794613, 6.671981, 17.816156], [6.526807, 3.953578, 17.852716], [6.540671, 6.671836, 17.816156], [5.145935, 2.588434, 0.010557], [5.161664, 5.334449, 0.010557], [2.455289, -0.145625, 0.010557], [7.907679, 5.318721, 0.010557], [5.167641, -0.123918, 0.010557], [6.526807, 3.953578, 1.910745], [6.540671, 6.671836, 1.947305], [3.808404, 1.221383, 1.947305], [6.526879, -1.46922, 1.947305], [3.794613, 6.671981, 1.947305], [7.876675, 5.291924, 3.779735], [5.167641, -0.123918, 4.081163], [10.6136, 5.333562, 3.779735], [5.188461, 5.303446, 3.779735], [2.428492, -0.114621, 3.779735], [3.287043, -0.400805, 13.650908], [8.162859, 6.150475, 13.650908], [4.890755, 1.75668, 13.650908], [4.329909, 5.58963, 13.650908], [6.526807, 3.953578, 13.952337], [5.167641, -0.123918, 11.781919], [7.350566, -1.743783, 11.818478], [4.069175, 7.495668, 11.818478], [6.266108, 5.848149, 11.818478], [2.984717, 1.495946, 11.818478], [4.369949, 5.598354, 9.88173], [6.526807, 3.953578, 9.88173], [3.247004, -0.40953, 9.88173], [8.171584, 6.110436, 9.88173], [4.88203, 1.796719, 9.88173], [6.266108, 5.848149, 7.944983], [8.421378, 4.214276, 7.944983], [5.167641, -0.123918, 7.981542], [7.350566, -1.743783, 7.944983], [4.069175, 7.495668, 7.944983], [8.162859, 6.150475, 6.112553], [4.890755, 1.75668, 6.112553], [4.329909, 5.58963, 6.112553], [6.526807, 3.953578, 5.811124], [3.287043, -0.400805, 6.112553]]}}, {"cell": "Σ5(100) twist boundary with one Rh", "site": "in place of one Ir, 0.0 Å from site 2, 12 neighbours at 2.76–2.87 Å and the next at 3.85", "energy_from_the_grain_eV": -0.114, "k_mesh": [4, 4, 2], "energy_eV": -1189326.2297091028, "stress_GPa": [[1.196, 0.0, -0.0], [0.0, 1.196, -0.0], [-0.0, -0.0, -0.0042]], "total_site_moment_bohr_magnetons": 0.0, "start_made_by": "relaxation in the learned potential PET-OMat", "start_angstrom": {"symbols": ["Ir", "Ir", "Ir", "Ir", "Ir", "Ir", "Ir", "Ir", "Ir", "Ir", "Ir", "Ir", "Ir", "Ir", "Ir", "Ir", "Ir", "Ir", "Ir", "Ir", "Ir", "Ir", "Ir", "Ir", "Ir", "Ir", "Ir", "Ir", "Ir", "Ir", "Ir", "Ir", "Ir", "Ir", "Ir", "Ir", "Ir", "Ir", "Ir", "Ir", "Ir", "Ir", "Ir", "Ir", "Ir", "Ir", "Ir", "Ir", "Rh", "Ir", "Ir", "Ir", "Ir", "Ir", "Ir", "Ir", "Ir", "Ir", "Ir", "Ir", "Ir", "Ir", "Ir", "Ir", "Ir", "Ir", "Ir", "Ir", "Ir", "Ir", "Ir", "Ir", "Ir", "Ir", "Ir", "Ir", "Ir", "Ir", "Ir", "Ir", "Ir", "Ir", "Ir", "Ir", "Ir", "Ir", "Ir", "Ir", "Ir", "Ir", "Ir", "Ir", "Ir", "Ir", "Ir", "Ir", "Ir", "Ir", "Ir", "Ir"], "cell": [[8.154992, -2.718331, 0.0], [2.718331, 8.154992, 0.0], [0.0, 0.0, 19.742347]], "positions": [[7.866129, 2.607328, 15.988714], [2.440852, 2.576825, 15.988353], [2.450028, 5.316212, 15.686207], [10.614196, 5.337268, 15.988353], [7.907745, -0.129625, 15.988353], [9.24628, 3.943111, 17.821045], [3.808769, 3.970982, 17.821045], [6.513588, 1.238291, 17.821045], [1.090863, 1.238716, 17.857891], [9.259501, 1.238383, 17.82165], [10.583781, 5.311102, 0.016594], [7.88158, -0.099209, 0.016594], [7.893388, 2.57681, 0.015816], [2.471268, 2.60299, 0.016594], [2.450028, 5.316212, 0.015615], [1.090863, 1.238716, 1.926884], [9.259811, 1.238919, 1.954163], [9.244651, 3.94336, 1.951246], [3.810398, 3.970733, 1.951246], [6.513837, 1.239919, 1.951246], [2.44311, 2.582644, 3.782427], [2.450028, 5.316212, 4.086316], [5.178803, 2.618835, 3.785401], [7.901926, -0.127367, 3.782427], [7.865734, 2.608325, 3.785401], [8.724339, 2.320566, 13.655609], [2.726793, 3.435554, 13.655196], [10.328255, 4.478539, 13.655196], [7.049018, 0.156314, 13.655196], [1.090863, 1.238716, 13.955999], [2.450028, 5.316212, 11.786792], [4.632623, 3.697751, 11.822778], [6.78682, 2.062144, 11.822778], [8.98504, 0.414907, 11.822626], [8.422425, 4.216341, 11.822778], [7.089615, 0.165031, 9.885713], [1.090863, 1.238716, 9.88206], [8.68428, 2.313006, 9.887206], [2.735508, 3.394955, 9.885713], [10.31954, 4.519138, 9.885713], [8.985597, 0.41558, 7.949652], [2.986059, 1.498975, 7.949652], [2.450028, 5.316212, 7.985716], [4.632763, 3.696347, 7.949619], [6.788224, 2.062285, 7.949619], [2.729785, 3.434351, 6.114879], [10.325263, 4.479742, 6.114879], [7.050221, 0.159307, 6.114879], [1.090863, 1.238716, 5.809584], [8.725406, 2.317618, 6.118577], [2.428973, -0.111273, 15.988353], [7.877241, 5.295652, 15.988714], [5.168359, -0.12045, 15.686207], [5.177806, 2.61844, 15.988714], [5.188919, 5.306765, 15.988714], [3.808862, 1.22507, 17.82165], [6.527855, -1.465969, 17.82165], [3.795547, 6.675708, 17.82165], [6.527524, 3.957046, 17.857349], [6.54146, 6.675802, 17.821045], [5.147288, 2.591183, 0.015816], [5.161661, 5.337282, 0.015816], [2.455137, -0.14169, 0.016594], [7.90776, 5.32291, 0.015816], [5.168359, -0.12045, 0.015615], [6.527524, 3.957046, 1.914975], [6.541211, 6.674173, 1.951246], [3.809397, 1.224759, 1.954163], [6.52732, -1.465658, 1.954163], [3.795237, 6.675173, 1.954163], [7.876244, 5.295257, 3.785401], [5.168359, -0.12045, 4.086316], [10.611938, 5.331449, 3.782427], [5.189314, 5.305768, 3.785401], [2.434792, -0.113531, 3.782427], [3.287701, -0.397213, 13.655196], [8.164003, 6.15386, 13.655609], [4.891045, 1.760232, 13.655609], [4.330709, 5.593527, 13.655609], [6.527524, 3.957046, 13.956464], [5.168359, -0.12045, 11.786792], [7.351332, -1.740431, 11.822626], [4.070008, 7.499186, 11.822626], [6.268228, 5.851948, 11.822778], [2.985386, 1.499531, 11.822626], [4.370768, 5.601087, 9.887206], [6.527524, 3.957046, 9.887621], [3.247103, -0.405931, 9.885713], [8.171565, 6.113804, 9.887206], [4.883483, 1.800289, 9.887206], [6.266824, 5.851807, 7.949619], [8.422285, 4.217745, 7.949619], [5.168359, -0.12045, 7.985716], [7.350659, -1.739874, 7.949652], [4.069451, 7.498513, 7.949652], [8.166951, 6.154927, 6.118577], [4.888097, 1.759165, 6.118577], [4.329642, 5.596474, 6.118577], [6.527524, 3.957046, 5.816338], [3.286497, -0.400206, 6.114879]]}, "relaxed_by_dft_angstrom": {"symbols": ["Ir", "Ir", "Ir", "Ir", "Ir", "Ir", "Ir", "Ir", "Ir", "Ir", "Ir", "Ir", "Ir", "Ir", "Ir", "Ir", "Ir", "Ir", "Ir", "Ir", "Ir", "Ir", "Ir", "Ir", "Ir", "Ir", "Ir", "Ir", "Ir", "Ir", "Ir", "Ir", "Ir", "Ir", "Ir", "Ir", "Ir", "Ir", "Ir", "Ir", "Ir", "Ir", "Ir", "Ir", "Ir", "Ir", "Ir", "Ir", "Rh", "Ir", "Ir", "Ir", "Ir", "Ir", "Ir", "Ir", "Ir", "Ir", "Ir", "Ir", "Ir", "Ir", "Ir", "Ir", "Ir", "Ir", "Ir", "Ir", "Ir", "Ir", "Ir", "Ir", "Ir", "Ir", "Ir", "Ir", "Ir", "Ir", "Ir", "Ir", "Ir", "Ir", "Ir", "Ir", "Ir", "Ir", "Ir", "Ir", "Ir", "Ir", "Ir", "Ir", "Ir", "Ir", "Ir", "Ir", "Ir", "Ir", "Ir", "Ir"], "cell": [[8.154992, -2.718331, 0.0], [2.718331, 8.154992, 0.0], [0.0, 0.0, 19.742347]], "positions": [[7.86613, 2.607328, 15.988714], [2.440852, 2.576825, 15.988353], [2.450028, 5.316212, 15.686207], [10.614196, 5.337267, 15.988353], [7.907745, -0.129626, 15.988353], [9.24628, 3.943111, 17.821045], [3.808769, 3.970982, 17.821045], [6.513588, 1.238291, 17.821045], [1.090863, 1.238716, 17.857891], [9.259501, 1.238384, 17.82165], [10.58378, 5.311102, 0.016594], [7.88158, -0.09921, 0.016594], [7.893388, 2.57681, 0.015816], [2.471268, 2.60299, 0.016594], [2.450028, 5.316212, 0.015615], [1.090863, 1.238716, 1.926884], [9.259811, 1.238919, 1.954163], [9.244651, 3.94336, 1.951246], [3.810397, 3.970733, 1.951246], [6.513837, 1.23992, 1.951246], [2.44311, 2.582644, 3.782427], [2.450028, 5.316212, 4.086316], [5.178803, 2.618836, 3.785401], [7.901926, -0.127368, 3.782427], [7.865735, 2.608325, 3.785401], [8.724339, 2.320567, 13.655609], [2.726792, 3.435554, 13.655196], [10.328256, 4.478539, 13.655196], [7.049017, 0.156315, 13.655196], [1.090863, 1.238716, 13.955999], [2.450028, 5.316212, 11.786792], [4.632623, 3.697751, 11.822778], [6.78682, 2.062145, 11.822778], [8.98504, 0.414907, 11.822626], [8.422426, 4.216342, 11.822778], [7.089615, 0.165031, 9.885713], [1.090863, 1.238716, 9.88206], [8.684281, 2.313006, 9.887206], [2.735509, 3.394955, 9.885713], [10.31954, 4.519137, 9.885713], [8.985596, 0.41558, 7.949652], [2.986058, 1.498974, 7.949652], [2.450028, 5.316212, 7.985716], [4.632763, 3.696347, 7.949619], [6.788224, 2.062285, 7.949619], [2.729785, 3.43435, 6.114879], [10.325263, 4.479742, 6.114879], [7.05022, 0.159307, 6.114879], [1.090863, 1.238716, 5.809584], [8.725406, 2.317619, 6.118577], [2.428972, -0.111274, 15.988353], [7.877242, 5.295652, 15.988714], [5.168359, -0.12045, 15.686207], [5.177806, 2.618441, 15.988714], [5.188919, 5.306764, 15.988714], [3.808862, 1.22507, 17.82165], [6.527855, -1.465969, 17.82165], [3.795547, 6.675709, 17.82165], [6.527524, 3.957046, 17.857349], [6.54146, 6.675802, 17.821045], [5.147288, 2.591183, 0.015816], [5.161661, 5.337282, 0.015816], [2.455137, -0.14169, 0.016594], [7.90776, 5.32291, 0.015816], [5.168359, -0.12045, 0.015615], [6.527524, 3.957046, 1.914975], [6.541211, 6.674173, 1.951246], [3.809397, 1.224759, 1.954163], [6.52732, -1.465658, 1.954163], [3.795237, 6.675173, 1.954163], [7.876245, 5.295257, 3.785401], [5.168359, -0.12045, 4.086316], [10.611938, 5.331448, 3.782427], [5.189314, 5.305767, 3.785401], [2.434791, -0.113532, 3.782427], [3.2877, -0.397214, 13.655196], [8.164004, 6.153861, 13.655609], [4.891044, 1.760232, 13.655609], [4.33071, 5.593526, 13.655609], [6.527524, 3.957046, 13.956464], [5.168359, -0.12045, 11.786792], [7.351332, -1.74043, 11.822626], [4.070009, 7.499185, 11.822626], [6.268229, 5.851948, 11.822778], [2.985385, 1.499531, 11.822626], [4.370767, 5.601087, 9.887206], [6.527524, 3.957046, 9.887621], [3.247102, -0.40593, 9.885713], [8.171565, 6.113803, 9.887206], [4.883483, 1.80029, 9.887206], [6.266825, 5.851807, 7.949619], [8.422285, 4.217746, 7.949619], [5.168359, -0.12045, 7.985716], [7.350659, -1.739873, 7.949652], [4.069452, 7.498512, 7.949652], [8.166952, 6.154928, 6.118577], [4.888097, 1.759165, 6.118577], [4.329643, 5.596474, 6.118577], [6.527524, 3.957046, 5.816338], [3.286497, -0.400206, 6.114879]]}}, {"cell": "Σ5(100) twist boundary with one Rh", "site": "in place of one Ir, 0.0 Å from site 4, 12 neighbours at 2.71–2.72 Å and the next at 3.83", "energy_from_the_grain_eV": 0.011, "k_mesh": [4, 4, 2], "energy_eV": -1189326.1045366747, "stress_GPa": [[1.2898, 0.0, -0.0], [0.0, 1.2898, -0.0], [-0.0, -0.0, 0.0766]], "total_site_moment_bohr_magnetons": 0.0, "start_made_by": "relaxation in the learned potential PET-OMat", "start_angstrom": {"symbols": ["Ir", "Ir", "Ir", "Ir", "Ir", "Ir", "Ir", "Ir", "Ir", "Ir", "Ir", "Ir", "Ir", "Ir", "Ir", "Ir", "Ir", "Ir", "Ir", "Ir", "Ir", "Ir", "Ir", "Ir", "Ir", "Ir", "Ir", "Ir", "Ir", "Ir", "Ir", "Ir", "Ir", "Ir", "Ir", "Ir", "Ir", "Ir", "Ir", "Ir", "Ir", "Ir", "Ir", "Ir", "Ir", "Ir", "Ir", "Ir", "Ir", "Ir", "Ir", "Ir", "Ir", "Ir", "Ir", "Ir", "Ir", "Ir", "Ir", "Ir", "Ir", "Ir", "Ir", "Ir", "Rh", "Ir", "Ir", "Ir", "Ir", "Ir", "Ir", "Ir", "Ir", "Ir", "Ir", "Ir", "Ir", "Ir", "Ir", "Ir", "Ir", "Ir", "Ir", "Ir", "Ir", "Ir", "Ir", "Ir", "Ir", "Ir", "Ir", "Ir", "Ir", "Ir", "Ir", "Ir", "Ir", "Ir", "Ir", "Ir"], "cell": [[8.154992, -2.718331, 0.0], [2.718331, 8.154992, 0.0], [0.0, 0.0, 19.742347]], "positions": [[7.864214, 2.604452, 15.990303], [2.443457, 2.575405, 15.990303], [2.450028, 5.316212, 15.68675], [10.611591, 5.338687, 15.990303], [7.909137, -0.129644, 15.988159], [9.245518, 3.943299, 17.821263], [3.809531, 3.970794, 17.821263], [6.513945, 1.239483, 17.820787], [1.090863, 1.238716, 17.857606], [9.259602, 1.238377, 17.821263], [10.582381, 5.314084, 0.015299], [7.881149, -0.096412, 0.015299], [7.888817, 2.575241, 0.015299], [2.472668, 2.600009, 0.015299], [2.450028, 5.316212, 0.015299], [1.090863, 1.238716, 1.91534], [9.259602, 1.238377, 1.951682], [9.245518, 3.943299, 1.951682], [3.809531, 3.970794, 1.951682], [6.513945, 1.239483, 1.952158], [2.443457, 2.575405, 3.782642], [2.450028, 5.316212, 4.086194], [5.177553, 2.620328, 3.784786], [7.909137, -0.129644, 3.784786], [7.864214, 2.604452, 3.782642], [8.724177, 2.322005, 13.656702], [2.725904, 3.435369, 13.656702], [10.329144, 4.478723, 13.656702], [7.048373, 0.156305, 13.656122], [1.090863, 1.238716, 13.9573], [2.450028, 5.316212, 11.787071], [4.632888, 3.696115, 11.823558], [6.788281, 2.06251, 11.823649], [8.984923, 0.415021, 11.823558], [8.42216, 4.217978, 11.823558], [7.088994, 0.165342, 9.886472], [1.090863, 1.238716, 9.886472], [8.684326, 2.31269, 9.886472], [2.735219, 3.395518, 9.886472], [10.319829, 4.518574, 9.886472], [8.984923, 0.415021, 7.949387], [2.985399, 1.499473, 7.949296], [2.450028, 5.316212, 7.985874], [4.632888, 3.696115, 7.949387], [6.788281, 2.06251, 7.949296], [2.725904, 3.435369, 6.116244], [10.329144, 4.478723, 6.116244], [7.048373, 0.156305, 6.116824], [1.090863, 1.238716, 5.815645], [8.724177, 2.322005, 6.116244], [2.427581, -0.111254, 15.988159], [7.877494, 5.293764, 15.988159], [5.168359, -0.12045, 15.697048], [5.177553, 2.620328, 15.988159], [5.190834, 5.309641, 15.990303], [3.808426, 1.225137, 17.820787], [6.528291, -1.466036, 17.820787], [3.795446, 6.675714, 17.821263], [6.527524, 3.957046, 17.857606], [6.541103, 6.67461, 17.820787], [5.14432, 2.592341, 0.015299], [5.166231, 5.338851, 0.015299], [2.455568, -0.144488, 0.015299], [7.910728, 5.321752, 0.015299], [5.168359, -0.12045, 0.015299], [6.527524, 3.957046, 1.91534], [6.541103, 6.67461, 1.952158], [3.808426, 1.225137, 1.952158], [6.528291, -1.466036, 1.952158], [3.795446, 6.675714, 1.951682], [7.877494, 5.293764, 3.784786], [5.168359, -0.12045, 4.075896], [10.611591, 5.338687, 3.782642], [5.190834, 5.309641, 3.782642], [2.427581, -0.111254, 3.784786], [3.288345, -0.397204, 13.656122], [8.163444, 6.154528, 13.656122], [4.891604, 1.759564, 13.656122], [4.330871, 5.592088, 13.656702], [6.527524, 3.957046, 13.9573], [5.168359, -0.12045, 11.787007], [7.351319, -1.740372, 11.823649], [4.070125, 7.499072, 11.823558], [6.266767, 5.851582, 11.823649], [2.985399, 1.499473, 11.823649], [4.370722, 5.601403, 9.886472], [6.527524, 3.957046, 9.886472], [3.247723, -0.406241, 9.886472], [8.172481, 6.113907, 9.886472], [4.882567, 1.800185, 9.886472], [6.266767, 5.851582, 7.949296], [8.42216, 4.217978, 7.949387], [5.168359, -0.12045, 7.985938], [7.351319, -1.740372, 7.949296], [4.070125, 7.499072, 7.949387], [8.163444, 6.154528, 6.116824], [4.891604, 1.759564, 6.116824], [4.330871, 5.592088, 6.116244], [6.527524, 3.957046, 5.815645], [3.288345, -0.397204, 6.116824]]}, "relaxed_by_dft_angstrom": {"symbols": ["Ir", "Ir", "Ir", "Ir", "Ir", "Ir", "Ir", "Ir", "Ir", "Ir", "Ir", "Ir", "Ir", "Ir", "Ir", "Ir", "Ir", "Ir", "Ir", "Ir", "Ir", "Ir", "Ir", "Ir", "Ir", "Ir", "Ir", "Ir", "Ir", "Ir", "Ir", "Ir", "Ir", "Ir", "Ir", "Ir", "Ir", "Ir", "Ir", "Ir", "Ir", "Ir", "Ir", "Ir", "Ir", "Ir", "Ir", "Ir", "Ir", "Ir", "Ir", "Ir", "Ir", "Ir", "Ir", "Ir", "Ir", "Ir", "Ir", "Ir", "Ir", "Ir", "Ir", "Ir", "Rh", "Ir", "Ir", "Ir", "Ir", "Ir", "Ir", "Ir", "Ir", "Ir", "Ir", "Ir", "Ir", "Ir", "Ir", "Ir", "Ir", "Ir", "Ir", "Ir", "Ir", "Ir", "Ir", "Ir", "Ir", "Ir", "Ir", "Ir", "Ir", "Ir", "Ir", "Ir", "Ir", "Ir", "Ir", "Ir"], "cell": [[8.154992, -2.718331, 0.0], [2.718331, 8.154992, 0.0], [0.0, 0.0, 19.742347]], "positions": [[7.864214, 2.604452, 15.990303], [2.443457, 2.575406, 15.990303], [2.450028, 5.316212, 15.686751], [10.611591, 5.338687, 15.990303], [7.909137, -0.129645, 15.988159], [9.245517, 3.943299, 17.821263], [3.809531, 3.970794, 17.821263], [6.513945, 1.239483, 17.820787], [1.090863, 1.238716, 17.857606], [9.259602, 1.238378, 17.821263], [10.582381, 5.314084, 0.015299], [7.881149, -0.096411, 0.015299], [7.888817, 2.575241, 0.015299], [2.472668, 2.600009, 0.015299], [2.450028, 5.316212, 0.015299], [1.090863, 1.238716, 1.91534], [9.259602, 1.238378, 1.951682], [9.245517, 3.943299, 1.951682], [3.809531, 3.970794, 1.951682], [6.513945, 1.239483, 1.952158], [2.443457, 2.575406, 3.782642], [2.450028, 5.316212, 4.086195], [5.177554, 2.620328, 3.784786], [7.909137, -0.129645, 3.784786], [7.864214, 2.604452, 3.782642], [8.724177, 2.322005, 13.656702], [2.725904, 3.435369, 13.656702], [10.329144, 4.478724, 13.656702], [7.048373, 0.156305, 13.656122], [1.090863, 1.238716, 13.9573], [2.450028, 5.316212, 11.787071], [4.632888, 3.696115, 11.823558], [6.788281, 2.06251, 11.823649], [8.984923, 0.415021, 11.823558], [8.42216, 4.217978, 11.823558], [7.088994, 0.165342, 9.886473], [1.090863, 1.238716, 9.886473], [8.684326, 2.31269, 9.886473], [2.735219, 3.395518, 9.886473], [10.319829, 4.518575, 9.886473], [8.984923, 0.415021, 7.949387], [2.985399, 1.499473, 7.949296], [2.450028, 5.316212, 7.985874], [4.632888, 3.696115, 7.949387], [6.788281, 2.06251, 7.949296], [2.725904, 3.435369, 6.116244], [10.329144, 4.478724, 6.116244], [7.048373, 0.156305, 6.116824], [1.090863, 1.238716, 5.815645], [8.724177, 2.322005, 6.116244], [2.427581, -0.111255, 15.988159], [7.877495, 5.293764, 15.988159], [5.168359, -0.12045, 15.697049], [5.177554, 2.620328, 15.988159], [5.190834, 5.309641, 15.990303], [3.808426, 1.225137, 17.820787], [6.528291, -1.466036, 17.820787], [3.795446, 6.675715, 17.821263], [6.527524, 3.957046, 17.857606], [6.541103, 6.67461, 17.820787], [5.14432, 2.592341, 0.015299], [5.166231, 5.338851, 0.015299], [2.455568, -0.144488, 0.015299], [7.910728, 5.321752, 0.015299], [5.168359, -0.12045, 0.015299], [6.527524, 3.957046, 1.91534], [6.541103, 6.67461, 1.952158], [3.808426, 1.225137, 1.952158], [6.528291, -1.466036, 1.952158], [3.795446, 6.675715, 1.951682], [7.877495, 5.293764, 3.784786], [5.168359, -0.12045, 4.075897], [10.611591, 5.338687, 3.782642], [5.190834, 5.309641, 3.782642], [2.427581, -0.111255, 3.784786], [3.288345, -0.397204, 13.656122], [8.163444, 6.154528, 13.656122], [4.891604, 1.759564, 13.656122], [4.330871, 5.592088, 13.656702], [6.527524, 3.957046, 13.9573], [5.168359, -0.12045, 11.787007], [7.351319, -1.740372, 11.823649], [4.070125, 7.499072, 11.823558], [6.266767, 5.851582, 11.823649], [2.985399, 1.499473, 11.823649], [4.370722, 5.601403, 9.886473], [6.527524, 3.957046, 9.886473], [3.247723, -0.406241, 9.886473], [8.172481, 6.113907, 9.886473], [4.882567, 1.800186, 9.886473], [6.266767, 5.851582, 7.949296], [8.42216, 4.217978, 7.949387], [5.168359, -0.12045, 7.985938], [7.351319, -1.740372, 7.949296], [4.070125, 7.499072, 7.949387], [8.163444, 6.154528, 6.116824], [4.891604, 1.759564, 6.116824], [4.330871, 5.592088, 6.116244], [6.527524, 3.957046, 5.815645], [3.288345, -0.397204, 6.116824]]}}, {"cell": "Σ5(100) twist boundary with one Rh", "site": "in place of one Ir, 0.0 Å from site 3, with like sites only 2.70 Å apart, 12 neighbours at 2.65–2.88 Å and the next at 3.82", "energy_from_the_grain_eV": 0.047, "k_mesh": [4, 4, 2], "energy_eV": -1189326.0683021988, "stress_GPa": [[1.2923, 0.0126, 0.0663], [0.0126, 1.2972, -0.0154], [0.0663, -0.0154, 0.0229]], "total_site_moment_bohr_magnetons": 0.0, "start_made_by": "relaxation in the learned potential PET-OMat", "start_angstrom": {"symbols": ["Ir", "Ir", "Ir", "Ir", "Ir", "Ir", "Ir", "Ir", "Ir", "Ir", "Ir", "Ir", "Ir", "Ir", "Ir", "Ir", "Ir", "Ir", "Ir", "Ir", "Ir", "Ir", "Ir", "Ir", "Ir", "Ir", "Ir", "Ir", "Ir", "Ir", "Ir", "Ir", "Rh", "Ir", "Ir", "Ir", "Ir", "Ir", "Ir", "Ir", "Ir", "Ir", "Ir", "Ir", "Ir", "Ir", "Ir", "Ir", "Ir", "Ir", "Ir", "Ir", "Ir", "Ir", "Ir", "Ir", "Ir", "Ir", "Ir", "Ir", "Ir", "Ir", "Ir", "Ir", "Ir", "Ir", "Ir", "Ir", "Ir", "Ir", "Ir", "Ir", "Ir", "Ir", "Ir", "Ir", "Ir", "Ir", "Ir", "Ir", "Ir", "Ir", "Ir", "Ir", "Ir", "Ir", "Ir", "Ir", "Ir", "Ir", "Ir", "Ir", "Ir", "Ir", "Ir", "Ir", "Ir", "Ir", "Ir", "Ir"], "cell": [[8.154992, -2.718331, 0.0], [2.718331, 8.154992, 0.0], [0.0, 0.0, 19.742347]], "positions": [[7.864084, 2.606939, 15.987073], [2.438141, 2.577083, 15.988051], [2.443996, 5.316001, 15.681063], [10.612198, 5.336628, 15.987691], [7.905349, -0.130478, 15.984767], [9.244276, 3.942556, 17.821197], [3.807715, 3.970237, 17.82005], [6.511824, 1.238522, 17.819346], [1.088944, 1.238177, 17.85675], [9.257206, 1.237332, 17.819798], [10.582663, 5.310055, 0.015907], [7.879788, -0.09874, 0.015346], [7.89171, 2.575939, 0.015027], [2.471005, 2.603365, 0.014983], [2.448981, 5.315686, 0.01528], [1.090264, 1.23814, 1.915954], [9.258881, 1.238113, 1.951935], [9.244797, 3.942525, 1.952429], [3.808691, 3.970488, 1.95195], [6.51287, 1.238575, 1.952509], [2.44084, 2.577306, 3.784826], [2.450491, 5.316908, 4.08552], [5.177495, 2.61888, 3.785141], [7.908346, -0.130415, 3.784527], [7.866537, 2.606623, 3.785146], [8.719599, 2.321767, 13.652766], [2.729084, 3.434349, 13.656128], [10.329427, 4.479168, 13.654648], [7.0519, 0.166085, 13.651827], [1.092392, 1.237886, 13.956341], [2.446241, 5.314782, 11.788356], [4.630932, 3.699254, 11.822029], [6.790301, 2.063159, 11.813595], [8.986137, 0.411286, 11.825286], [8.426911, 4.21784, 11.822624], [7.091611, 0.162114, 9.884118], [1.093098, 1.239283, 9.887693], [8.686601, 2.311189, 9.88584], [2.737226, 3.396061, 9.886979], [10.320712, 4.5192, 9.887222], [8.986643, 0.414359, 7.949798], [2.987627, 1.499663, 7.952316], [2.449275, 5.316192, 7.988181], [4.634545, 3.695802, 7.949967], [6.789834, 2.061151, 7.95636], [2.727703, 3.435801, 6.117599], [10.328663, 4.480121, 6.119406], [7.049122, 0.156464, 6.117586], [1.091536, 1.239582, 5.816289], [8.724484, 2.321707, 6.117766], [2.428695, -0.112246, 15.988617], [7.876627, 5.297031, 15.989641], [5.166903, -0.120322, 15.685903], [5.175257, 2.617763, 15.984507], [5.188401, 5.307098, 15.98835], [3.807588, 1.225313, 17.820935], [6.526803, -1.465559, 17.820792], [3.793383, 6.67408, 17.819372], [6.525351, 3.956184, 17.856573], [6.539814, 6.675475, 17.82152], [5.1463, 2.591647, 0.0156], [5.161514, 5.337772, 0.014934], [2.454707, -0.142425, 0.015344], [7.907602, 5.321604, 0.015135], [5.167479, -0.120647, 0.015696], [6.527094, 3.95659, 1.915771], [6.54047, 6.674758, 1.951765], [3.807848, 1.22432, 1.952356], [6.526954, -1.465953, 1.952297], [3.794573, 6.674965, 1.952524], [7.877491, 5.295936, 3.784874], [5.168897, -0.119124, 4.08652], [10.614172, 5.336854, 3.78521], [5.189576, 5.306091, 3.784386], [2.429888, -0.112123, 3.785017], [3.288735, -0.395745, 13.65584], [8.164317, 6.153674, 13.656669], [4.89972, 1.762492, 13.648837], [4.33116, 5.592451, 13.655493], [6.525882, 3.960552, 13.962338], [5.166656, -0.122291, 11.787945], [7.349028, -1.734672, 11.825172], [4.070878, 7.500326, 11.823502], [6.270037, 5.846516, 11.824914], [2.993043, 1.500619, 11.824253], [4.371827, 5.60191, 9.887386], [6.528734, 3.958337, 9.886477], [3.249446, -0.406902, 9.887406], [8.17348, 6.113919, 9.886791], [4.883588, 1.799387, 9.885614], [6.267648, 5.850126, 7.952347], [8.421982, 4.217356, 7.95045], [5.169187, -0.120285, 7.987087], [7.351909, -1.739927, 7.95179], [4.071158, 7.499467, 7.94997], [8.163605, 6.153774, 6.117953], [4.893013, 1.760263, 6.118776], [4.330455, 5.593676, 6.118436], [6.526074, 3.95801, 5.815162], [3.28882, -0.397422, 6.118295]]}, "relaxed_by_dft_angstrom": {"symbols": ["Ir", "Ir", "Ir", "Ir", "Ir", "Ir", "Ir", "Ir", "Ir", "Ir", "Ir", "Ir", "Ir", "Ir", "Ir", "Ir", "Ir", "Ir", "Ir", "Ir", "Ir", "Ir", "Ir", "Ir", "Ir", "Ir", "Ir", "Ir", "Ir", "Ir", "Ir", "Ir", "Rh", "Ir", "Ir", "Ir", "Ir", "Ir", "Ir", "Ir", "Ir", "Ir", "Ir", "Ir", "Ir", "Ir", "Ir", "Ir", "Ir", "Ir", "Ir", "Ir", "Ir", "Ir", "Ir", "Ir", "Ir", "Ir", "Ir", "Ir", "Ir", "Ir", "Ir", "Ir", "Ir", "Ir", "Ir", "Ir", "Ir", "Ir", "Ir", "Ir", "Ir", "Ir", "Ir", "Ir", "Ir", "Ir", "Ir", "Ir", "Ir", "Ir", "Ir", "Ir", "Ir", "Ir", "Ir", "Ir", "Ir", "Ir", "Ir", "Ir", "Ir", "Ir", "Ir", "Ir", "Ir", "Ir", "Ir", "Ir"], "cell": [[8.154992, -2.718331, 0.0], [2.718331, 8.154992, 0.0], [0.0, 0.0, 19.742347]], "positions": [[7.864084, 2.606939, 15.987073], [2.438141, 2.577083, 15.988051], [2.443996, 5.316001, 15.681063], [10.612198, 5.336628, 15.987691], [7.905349, -0.130478, 15.984767], [9.244276, 3.942556, 17.821197], [3.807715, 3.970237, 17.82005], [6.511824, 1.238522, 17.819346], [1.088944, 1.238177, 17.85675], [9.257206, 1.237332, 17.819798], [10.582663, 5.310055, 0.015907], [7.879788, -0.09874, 0.015346], [7.89171, 2.575939, 0.015027], [2.471005, 2.603365, 0.014983], [2.448981, 5.315686, 0.01528], [1.090264, 1.23814, 1.915954], [9.258881, 1.238113, 1.951935], [9.244797, 3.942525, 1.952429], [3.808691, 3.970488, 1.95195], [6.51287, 1.238575, 1.952509], [2.44084, 2.577306, 3.784826], [2.450491, 5.316908, 4.08552], [5.177495, 2.61888, 3.785141], [7.908346, -0.130415, 3.784527], [7.866537, 2.606623, 3.785146], [8.719599, 2.321767, 13.652766], [2.729084, 3.434349, 13.656128], [10.329427, 4.479168, 13.654648], [7.0519, 0.166085, 13.651827], [1.092392, 1.237886, 13.956341], [2.446241, 5.314782, 11.788356], [4.630932, 3.699254, 11.822029], [6.790301, 2.063159, 11.813595], [8.986137, 0.411286, 11.825286], [8.426911, 4.21784, 11.822624], [7.091611, 0.162114, 9.884118], [1.093098, 1.239283, 9.887693], [8.686601, 2.311189, 9.88584], [2.737226, 3.396061, 9.886979], [10.320712, 4.5192, 9.887222], [8.986643, 0.414359, 7.949798], [2.987627, 1.499663, 7.952316], [2.449275, 5.316192, 7.988181], [4.634545, 3.695802, 7.949967], [6.789834, 2.061151, 7.95636], [2.727703, 3.435801, 6.117599], [10.328663, 4.480121, 6.119406], [7.049122, 0.156464, 6.117586], [1.091536, 1.239582, 5.816289], [8.724484, 2.321707, 6.117766], [2.428695, -0.112246, 15.988617], [7.876627, 5.297031, 15.989641], [5.166903, -0.120322, 15.685903], [5.175257, 2.617763, 15.984507], [5.188401, 5.307098, 15.98835], [3.807588, 1.225313, 17.820935], [6.526803, -1.465559, 17.820792], [3.793383, 6.67408, 17.819372], [6.525351, 3.956184, 17.856573], [6.539814, 6.675475, 17.82152], [5.1463, 2.591647, 0.0156], [5.161514, 5.337772, 0.014934], [2.454707, -0.142425, 0.015344], [7.907602, 5.321604, 0.015135], [5.167479, -0.120647, 0.015696], [6.527094, 3.95659, 1.915771], [6.54047, 6.674758, 1.951765], [3.807848, 1.22432, 1.952356], [6.526954, -1.465953, 1.952297], [3.794573, 6.674965, 1.952524], [7.877491, 5.295936, 3.784874], [5.168897, -0.119124, 4.08652], [10.614172, 5.336854, 3.78521], [5.189576, 5.306091, 3.784386], [2.429888, -0.112123, 3.785017], [3.288735, -0.395745, 13.65584], [8.164317, 6.153674, 13.656669], [4.89972, 1.762492, 13.648837], [4.33116, 5.592451, 13.655493], [6.525882, 3.960552, 13.962338], [5.166656, -0.122291, 11.787945], [7.349028, -1.734672, 11.825172], [4.070878, 7.500326, 11.823502], [6.270037, 5.846516, 11.824914], [2.993043, 1.500619, 11.824253], [4.371827, 5.60191, 9.887386], [6.528734, 3.958337, 9.886477], [3.249446, -0.406902, 9.887406], [8.17348, 6.113919, 9.886791], [4.883588, 1.799387, 9.885614], [6.267648, 5.850126, 7.952347], [8.421982, 4.217356, 7.95045], [5.169187, -0.120285, 7.987087], [7.351909, -1.739927, 7.95179], [4.071158, 7.499467, 7.94997], [8.163605, 6.153774, 6.117953], [4.893013, 1.760263, 6.118776], [4.330455, 5.593676, 6.118436], [6.526074, 3.95801, 5.815162], [3.28882, -0.397422, 6.118295]]}}], "run_times": ["r²SCAN equation of state in the DFT code (1 atoms): 7 s on 16 vCPUs (AMD EPYC).", "vibrations with the learned potential PET-OMat (108 atoms): 88 s on 16 vCPUs (AMD EPYC).", "search for sites, and vibrations, with the learned potential PET-OMat, 4 runs (88 to 108 atoms): 71 to 292 s each on 16 vCPUs (AMD EPYC, Intel Xeon).", "r²SCAN relaxation, 14 runs (88 to 108 atoms): 32 to 589 s each on 16 vCPUs (AMD EPYC, Intel Xeon).", "search for the boundary's structure with the learned potential PET-OMat, 3 runs (88 to 100 atoms): 63 to 69 s each on 16 vCPUs (AMD EPYC)."]}